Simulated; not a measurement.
{"material": "Ti₂N on β-Ga₂O₃(100)", "family": "contacts to zinc oxide and gallium oxide", "design": {"semiconductor": "beta-Ga2O3", "face": "(100)", "contact": "Ti2N"}, "name": "Ti₂N on β-Ga₂O₃(100)", "semiconductor": "beta-Ga2O3", "semiconductor_face": "(100)", "contact": "Ti2N", "contact_structure": "relaxed from COD 1100031", "contact_space_group": "P4_2/mnm", "spin": "none, so any magnetic order is left out", "terminating_element": null, "segregated_element": null, "method": "Periodic cells of alternating semiconductor and contact, each with two interfaces and its own orientation of the contact, which takes the strain. The learned potential PET-MAD chose each cell's endings and arrangement. The DFT code then relaxed all but the semiconductor's middle in r²SCAN (PAW, 480 eV). A barrier joins r²SCAN's Fermi level to the bulk's HSE06 band edges through the electrostatic potential in that middle. It and the interface energy are means of the cell's two interfaces. The interface energy is against the bulk semiconductor and the strained contact, whose strain energy is the learned potential's, at the chemical potentials given, which are in the middle of any range that is left free, and against the pure element for any added atoms. That with no reservoir has each cell at the potentials that favour it least, of those that the two crystals allow. A relaxation has settled once its forces are under 0.12 eV/Å and the next step promises under 0.03 eV, or once they are under 0.35 eV/Å and two steps have gained under 0.03 eV.", "check_against_measurements": {"summary": "This method failed its comparison with measurements on such contacts. Against published electron barriers of 28 contacts on ZnO and β-Ga₂O₃, it was 0.57 eV off (root mean square), and 0.28 eV too low on average. The difference between two contacts was 0.75 eV off, which is worse than the 0.25 eV of predicting none, as it makes barriers vary with the metal far more than measured ones do. Compounds and interface energies are unchecked. That comparison came before the search was made to favour stoichiometric faces, and a rerun of most of its cases was still worse than predicting none. The calculated gaps of ZnO and β-Ga₂O₃ are only 2.50 and 4.19 eV, against a measured 3.35 (as quoted in Allen's thesis, University of Canterbury, 2008) and 4.88 (as quoted by Mock et al., Physical Review B 96, 245205, 2017), so hole barriers are probably too low. So these values are this method's, and aren't known to be a real contact's.", "properties": {}}, "notes": ["every interface is clean and at 0 K; the search lets the outer 3 to 4 Å of each crystal mix, which for a reactive metal can take up most or all of the contact, as that may be only 11 Å thick", "the search is short and can miss the lowest arrangement, and the barriers have no image lowering or band bending", "the k-mesh is shifted to leave out the zone's centre, so states at a band's very edge aren't sampled; a negative barrier means that the Fermi level lies in the band, and its size is rough", "in choosing the cells, any more or less O than a stoichiometric face has was priced at whichever end of the semiconductor's range of chemical potentials favours it least"], "caution": "Some of these results are doubtful; see the notes after them.", "electron_barrier_eV": 0.22, "hole_barrier_eV": 3.96, "hse06_band_gap_eV": 4.19, "interface_energy_J_per_m2": -1.78, "interface_energy_with_no_reservoir_J_per_m2": 0.29, "values_are": "means over the cells", "cells_without_a_result": 0, "barrier_standard_error_eV": 0.15, "barrier_standard_error_is": "from the difference between a cell's two interfaces", "chemical_potentials_against_the_elements_eV": {"Ga": -2.61, "O": -1.74, "Ti": -1.1, "N": -2.2}, "cells": [{"contact_face": "(210)", "contact_strains_percent": [5.3, 0.5], "area_angstrom2": 70.6, "formula": "Ga71N26O113Ti48", "electron_barrier_eV": 0.23, "hole_barrier_eV": 3.95, "interface_energy_J_per_m2": -1.36, "rough_electron_barriers_at_the_semiconductors_upper_and_lower_faces_from_the_field_in_its_middle_eV": [-0.26, 0.73], "k_mesh": [4, 2, 1], "largest_force_eV_per_angstrom": 0.075, "relaxation_settled": true, "thickest_mixed_layer_angstrom": 0.7, "contact_atoms": 74, "contact_atoms_over_3.6_angstrom_from_the_semiconductors": 34, "structure_from_the_learned_potential": {"lattice_angstrom": [[6.077, 0.0, 0.0], [0.0, 11.616, 0.0], [-1.657, -5.183, 40.496]], "species": ["N", "N", "Ti", "Ti", "Ti", "Ti", "N", "N", "N", "N", "Ti", "Ti", "Ti", "Ti", "N", "N", "O", "O", "Ti", "Ti", "Ti", "Ti", "O", "O", "Ga", "Ga", "O", "O", "Ga", "O", "O", "O", "O", "Ga", "Ga", "O", "O", "O", "O", "O", "O", "Ga", "Ga", "Ga", "Ga", "Ga", "Ga", "O", "O", "O", "O", "O", "O", "O", "O", "Ga", "Ga", "Ga", "Ga", "Ga", "Ga", "Ga", "Ga", "O", "O", "O", "O", "O", "O", "O", "O", "O", "O", "O", "O", "O", "O", "O", "O", "Ga", "Ga", "Ga", "Ga", "Ga", "Ga", "Ga", "Ga", "O", "O", "O", "O", "O", "O", "O", "O", "Ga", "Ga", "Ga", "Ga", "Ga", "Ga", "Ga", "Ga", "O", "O", "O", "O", "O", "O", "O", "O", "O", "O", "O", "O", "O", "O", "O", "O", "Ga", "Ga", "Ga", "Ga", "Ga", "Ga", "Ga", "Ga", "O", "O", "O", "O", "O", "O", "O", "O", "Ga", "Ga", "Ga", "Ga", "Ga", "Ga", "Ga", "Ga", "O", "O", "O", "O", "O", "O", "O", "O", "O", "O", "O", "O", "Ga", "O", "Ga", "O", "O", "O", "Ga", "Ga", "Ga", "Ga", "Ga", "Ga", "O", "O", "O", "O", "O", "O", "O", "O", "Ga", "Ga", "Ga", "Ga", "Ga", "Ga", "O", "O", "O", "O", "Ga", "O", "O", "Ga", "O", "O", "Ga", "O", "O", "Ga", "O", "O", "O", "Ga", "Ga", "O", "O", "O", "Ti", "Ti", "Ti", "Ti", "O", "N", "Ti", "N", "Ti", "Ti", "Ti", "N", "N", "N", "N", "Ti", "Ti", "Ti", "Ti", "N", "N", "Ti", "Ti", "Ti", "Ti", "N", "N", "Ti", "Ti", "Ti", "Ti", "N", "N", "Ti", "Ti", "Ti", "Ti", "N", "N", "Ti", "Ti", "Ti", "Ti", "N", "N", "Ti", "Ti", "Ti", "Ti", "N", "N", "Ti", "Ti", "Ti", "Ti"], "cartesian_positions_angstrom": [[4.564, 0.513, -17.092], [1.521, 0.512, -17.091], [1.527, 4.063, -16.782], [4.558, 4.063, -16.782], [0.002, 10.868, -16.237], [3.041, 10.872, -16.222], [3.04, 8.711, -15.799], [0.002, 8.722, -15.796], [0.005, 2.779, -15.888], [3.043, 2.778, -15.88], [3.044, 6.502, -15.519], [0.006, 6.545, -15.449], [1.495, 1.485, -15.165], [4.591, 1.485, -15.165], [1.522, 5.145, -15.095], [4.563, 5.145, -15.095], [1.532, 11.052, -14.778], [4.547, 11.053, -14.778], [1.54, 9.06, -14.361], [4.536, 9.06, -14.361], [3.041, 3.959, -14.192], [0.003, 3.967, -14.191], [1.536, 2.802, -13.63], [4.555, 2.802, -13.63], [1.506, 6.663, -13.064], [4.576, 6.663, -13.064], [3.04, 9.034, -13.055], [0.004, 9.328, -13.054], [0.015, 11.469, -12.84], [3.041, 5.561, -12.89], [0.002, 5.498, -12.866], [1.494, 7.392, -11.236], [4.584, 7.39, -11.236], [3.037, 8.938, -11.038], [-0.002, 8.874, -10.972], [1.501, 10.127, -10.975], [4.574, 10.125, -10.972], [1.517, 1.661, -10.928], [4.562, 1.663, -10.927], [4.555, 4.149, -10.867], [1.522, 4.151, -10.867], [6.077, 2.92, -10.638], [3.038, 2.915, -10.642], [1.521, 5.821, -10.072], [4.562, 5.821, -10.072], [4.557, 0.081, -9.968], [1.522, 0.081, -9.966], [3.042, 5.93, -9.059], [3.037, 8.696, -9.08], [6.08, 5.92, -9.053], [-0.0, 8.681, -9.045], [0.001, 0.06, -8.957], [3.04, 0.06, -8.958], [6.077, 2.89, -8.757], [3.039, 2.887, -8.759], [4.548, 8.73, -7.982], [1.528, 8.73, -7.98], [1.52, 2.935, -7.735], [4.557, 2.935, -7.735], [3.039, 5.797, -7.068], [6.077, 5.797, -7.069], [6.076, 11.516, -7.021], [3.038, 11.52, -7.018], [4.555, 10.306, -7.042], [1.522, 10.306, -7.042], [1.522, 4.595, -6.989], [4.558, 4.595, -6.989], [4.555, 7.183, -6.938], [1.523, 7.183, -6.938], [1.52, 1.315, -6.844], [4.558, 1.315, -6.844], [0.001, 5.972, -5.069], [0.0, 0.139, -5.057], [3.039, 5.972, -5.066], [3.038, 0.14, -5.055], [0.0, 8.578, -4.931], [0.0, 2.77, -4.931], [3.038, 8.578, -4.931], [3.038, 2.77, -4.931], [1.519, 7.369, -4.864], [1.519, 1.561, -4.864], [4.557, 7.369, -4.864], [4.557, 1.561, -4.864], [0.0, 4.38, -4.054], [0.0, 10.188, -4.054], [3.038, 4.38, -4.054], [3.038, 10.188, -4.054], [1.519, 4.423, -3.02], [1.519, 10.231, -3.02], [4.557, 4.423, -3.02], [4.557, 10.231, -3.02], [1.519, 7.234, -2.931], [1.519, 1.426, -2.931], [4.557, 7.234, -2.931], [4.557, 1.426, -2.931], [3.038, 7.276, -1.897], [3.038, 1.469, -1.897], [0.0, 7.276, -1.897], [0.0, 1.469, -1.897], [1.519, 4.288, -1.087], [1.519, 10.096, -1.087], [4.557, 4.288, -1.087], [4.557, 10.096, -1.087], [3.038, 3.079, -1.02], [3.038, 8.886, -1.02], [0.0, 3.079, -1.02], [0.0, 8.886, -1.02], [3.038, 5.69, -0.913], [3.038, 11.498, -0.913], [0.0, 5.69, -0.913], [0.0, 11.498, -0.913], [1.519, 4.504, 0.913], [1.519, 10.312, 0.913], [4.557, 4.504, 0.913], [4.557, 10.312, 0.913], [1.519, 7.116, 1.02], [1.519, 1.308, 1.02], [4.557, 7.116, 1.02], [4.557, 1.308, 1.02], [3.038, 5.907, 1.087], [3.038, 0.099, 1.087], [0.0, 5.907, 1.087], [0.0, 0.099, 1.087], [1.519, 2.918, 1.897], [1.519, 8.726, 1.897], [4.557, 2.918, 1.897], [4.557, 8.726, 1.897], [3.038, 2.961, 2.931], [3.038, 8.769, 2.931], [0.0, 2.961, 2.931], [0.0, 8.769, 2.931], [3.038, 5.772, 3.02], [3.038, 11.58, 3.02], [0.0, 5.772, 3.02], [0.0, 11.58, 3.02], [4.557, 5.814, 4.054], [4.557, 0.006, 4.054], [1.519, 5.814, 4.054], [1.519, 0.006, 4.054], [3.038, 2.826, 4.864], [3.038, 8.634, 4.864], [0.0, 2.826, 4.864], [0.0, 8.634, 4.864], [4.557, 1.616, 4.931], [4.557, 7.424, 4.931], [1.519, 1.616, 4.931], [1.519, 7.424, 4.931], [4.569, 4.255, 5.065], [4.548, 10.032, 5.11], [1.521, 4.254, 5.064], [1.517, 10.032, 5.108], [3.049, 3.083, 6.84], [0.009, 3.092, 6.857], [6.065, 8.801, 7.003], [3.024, 8.8, 7.028], [1.551, 4.507, 6.982], [3.055, 5.734, 7.046], [4.559, 4.508, 6.984], [6.063, 11.394, 7.055], [3.024, 11.394, 7.082], [0.017, 5.699, 7.148], [1.503, 10.189, 7.103], [4.543, 10.189, 7.106], [0.0, 1.462, 7.73], [3.036, 1.47, 7.747], [3.026, 7.258, 8.074], [6.077, 7.292, 8.075], [4.565, 1.565, 8.773], [1.51, 1.573, 8.777], [1.622, 4.353, 8.922], [4.546, 4.348, 8.927], [1.462, 10.023, 9.11], [4.54, 10.038, 9.119], [4.552, 7.226, 9.195], [1.509, 7.218, 9.215], [0.046, 4.406, 9.755], [3.083, 4.263, 9.99], [2.995, 10.126, 10.093], [6.044, 10.197, 10.149], [4.495, 1.389, 10.639], [1.548, 1.464, 10.653], [2.992, 0.213, 10.798], [6.056, 0.335, 10.82], [3.106, 2.696, 10.945], [0.116, 2.915, 10.97], [4.501, 7.273, 11.143], [3.088, 5.736, 11.182], [0.057, 5.656, 11.179], [1.454, 7.199, 11.196], [2.977, 8.586, 11.275], [6.006, 8.591, 11.294], [0.283, 4.105, 12.443], [4.456, 10.67, 12.765], [1.419, 10.646, 12.772], [3.388, 5.118, 12.997], [4.407, 6.837, 13.103], [1.422, 6.953, 13.144], [1.9, 3.956, 13.228], [2.944, 9.582, 13.192], [5.97, 9.621, 13.228], [5.976, 1.67, 13.559], [2.922, 1.611, 13.582], [4.916, 4.107, 13.594], [1.412, 0.557, 14.198], [4.419, 0.556, 14.202], [5.98, 7.272, 14.406], [2.884, 7.346, 14.592], [2.981, 5.313, 14.949], [5.954, 11.005, 15.09], [2.8, 3.14, 15.055], [2.92, 11.013, 15.106], [5.889, 2.956, 15.16], [4.426, 9.688, 15.655], [1.41, 9.707, 15.677], [1.38, 1.834, 15.835], [4.392, 1.843, 15.841], [4.455, 7.536, 15.899], [1.371, 7.532, 15.906], [1.427, 5.433, 16.379], [4.396, 5.47, 16.406], [2.908, 0.579, 16.788], [5.947, 0.546, 16.797], [5.925, 4.173, 16.982], [2.891, 4.068, 17.09], [2.912, 7.886, 17.346], [5.952, 7.858, 17.301], [1.355, 2.848, 17.678], [4.425, 2.85, 17.682], [1.384, 0.715, 18.252], [4.424, 0.712, 18.248], [1.382, 10.215, 18.497], [4.429, 10.21, 18.492], [2.898, 5.173, 18.88], [5.939, 5.177, 18.882], [2.904, 8.928, 19.155], [5.943, 8.92, 19.144], [2.903, 1.085, 19.572], [5.937, 1.079, 19.574], [1.382, 7.624, 19.816], [4.429, 7.623, 19.814], [1.381, 5.518, 20.268], [4.423, 5.517, 20.267], [1.381, 3.428, 20.754], [4.42, 3.428, 20.756], [2.907, 10.013, 20.947], [5.94, 10.012, 20.948], [2.9, 2.147, 21.421], [5.939, 2.146, 21.42], [2.904, 5.855, 21.645], [5.941, 5.856, 21.647], [1.384, 0.861, 22.042], [4.421, 0.87, 22.048], [1.386, 10.373, 22.255], [4.424, 10.385, 22.259], [1.386, 8.22, 22.781], [4.425, 8.222, 22.773], [2.904, 3.193, 23.279], [5.937, 3.192, 23.279]]}, "structure_relaxed_in_r2scan": {"lattice_angstrom": [[6.077, 0.0, 0.0], [0.0, 11.616, 0.0], [-1.632, -5.288, 40.535]], "species": ["N", "N", "Ti", "Ti", "Ti", "Ti", "N", "N", "N", "N", "Ti", "Ti", "Ti", "Ti", "N", "N", "O", "O", "Ti", "Ti", "Ti", "Ti", "O", "O", "Ga", "Ga", "O", "O", "Ga", "O", "O", "O", "O", "Ga", "Ga", "O", "O", "O", "O", "O", "O", "Ga", "Ga", "Ga", "Ga", "Ga", "Ga", "O", "O", "O", "O", "O", "O", "O", "O", "Ga", "Ga", "Ga", "Ga", "Ga", "Ga", "Ga", "Ga", "O", "O", "O", "O", "O", "O", "O", "O", "O", "O", "O", "O", "O", "O", "O", "O", "Ga", "Ga", "Ga", "Ga", "Ga", "Ga", "Ga", "Ga", "O", "O", "O", "O", "O", "O", "O", "O", "Ga", "Ga", "Ga", "Ga", "Ga", "Ga", "Ga", "Ga", "O", "O", "O", "O", "O", "O", "O", "O", "O", "O", "O", "O", "O", "O", "O", "O", "Ga", "Ga", "Ga", "Ga", "Ga", "Ga", "Ga", "Ga", "O", "O", "O", "O", "O", "O", "O", "O", "Ga", "Ga", "Ga", "Ga", "Ga", "Ga", "Ga", "Ga", "O", "O", "O", "O", "O", "O", "O", "O", "O", "O", "O", "O", "Ga", "O", "Ga", "O", "O", "O", "Ga", "Ga", "Ga", "Ga", "Ga", "Ga", "O", "O", "O", "O", "O", "O", "O", "O", "Ga", "Ga", "Ga", "Ga", "Ga", "Ga", "O", "O", "O", "O", "Ga", "O", "O", "Ga", "O", "O", "Ga", "O", "O", "Ga", "O", "O", "O", "Ga", "Ga", "O", "O", "O", "Ti", "Ti", "Ti", "Ti", "O", "N", "Ti", "N", "Ti", "Ti", "Ti", "N", "N", "N", "N", "Ti", "Ti", "Ti", "Ti", "N", "N", "Ti", "Ti", "Ti", "Ti", "N", "N", "Ti", "Ti", "Ti", "Ti", "N", "N", "Ti", "Ti", "Ti", "Ti", "N", "N", "Ti", "Ti", "Ti", "Ti", "N", "N", "Ti", "Ti", "Ti", "Ti", "N", "N", "Ti", "Ti", "Ti", "Ti"], "cartesian_positions_angstrom": [[4.562, 0.506, -17.09], [1.519, 0.507, -17.09], [1.524, 4.067, -16.78], [4.556, 4.067, -16.78], [0.001, 10.866, -16.249], [3.042, 10.864, -16.229], [3.04, 8.701, -15.786], [0.001, 8.714, -15.766], [0.003, 2.776, -15.884], [3.039, 2.77, -15.878], [3.04, 6.479, -15.53], [0.001, 6.526, -15.488], [1.498, 1.53, -15.159], [4.583, 1.53, -15.15], [1.508, 5.143, -15.083], [4.572, 5.143, -15.08], [1.524, 11.075, -14.738], [4.557, 11.073, -14.739], [1.558, 9.091, -14.405], [4.521, 9.092, -14.402], [3.04, 3.979, -14.218], [0.002, 3.98, -14.189], [1.53, 2.764, -13.627], [4.551, 2.762, -13.626], [1.487, 6.63, -13.062], [4.592, 6.629, -13.062], [3.04, 9.032, -13.031], [0.001, 9.353, -13.004], [0.008, 11.378, -12.86], [3.039, 5.541, -12.869], [0.002, 5.43, -12.793], [1.49, 7.396, -11.202], [4.588, 7.395, -11.202], [3.039, 8.924, -11.076], [0.0, 8.861, -10.993], [1.51, 10.104, -10.914], [4.568, 10.104, -10.913], [1.527, 1.68, -10.854], [4.551, 1.68, -10.854], [4.553, 4.151, -10.8], [1.525, 4.151, -10.8], [6.077, 2.925, -10.625], [3.039, 2.923, -10.617], [1.517, 5.84, -10.068], [4.56, 5.84, -10.068], [4.556, 0.074, -9.961], [1.521, 0.074, -9.96], [3.039, 5.925, -9.029], [3.039, 8.69, -9.046], [6.077, 5.917, -9.022], [0.001, 8.682, -9.016], [0.0, 0.059, -8.932], [3.039, 0.059, -8.932], [6.077, 2.901, -8.726], [3.039, 2.902, -8.719], [4.549, 8.737, -7.98], [1.529, 8.737, -7.98], [1.518, 2.944, -7.724], [4.559, 2.944, -7.724], [3.039, 5.798, -7.07], [6.077, 5.799, -7.069], [6.077, 11.515, -7.022], [3.039, 11.518, -7.021], [4.556, 10.304, -7.0], [1.521, 10.304, -7.0], [1.519, 4.596, -6.937], [4.558, 4.596, -6.937], [4.555, 7.186, -6.906], [1.522, 7.185, -6.905], [1.519, 1.317, -6.818], [4.558, 1.317, -6.818], [0.0, 5.981, -5.033], [0.0, 0.148, -5.027], [3.038, 5.981, -5.032], [3.038, 0.149, -5.026], [0.0, 8.578, -4.931], [0.0, 2.77, -4.931], [3.038, 8.578, -4.931], [3.038, 2.77, -4.931], [1.519, 7.369, -4.864], [1.519, 1.561, -4.864], [4.557, 7.369, -4.864], [4.557, 1.561, -4.864], [0.0, 4.38, -4.054], [0.0, 10.188, -4.054], [3.038, 4.38, -4.054], [3.038, 10.188, -4.054], [1.519, 4.423, -3.02], [1.519, 10.231, -3.02], [4.557, 4.423, -3.02], [4.557, 10.231, -3.02], [1.519, 7.234, -2.931], [1.519, 1.426, -2.931], [4.557, 7.234, -2.931], [4.557, 1.426, -2.931], [3.038, 7.276, -1.897], [3.038, 1.469, -1.897], [0.0, 7.276, -1.897], [0.0, 1.469, -1.897], [1.519, 4.288, -1.087], [1.519, 10.096, -1.087], [4.557, 4.288, -1.087], [4.557, 10.096, -1.087], [3.038, 3.079, -1.02], [3.038, 8.886, -1.02], [0.0, 3.079, -1.02], [0.0, 8.886, -1.02], [3.038, 5.69, -0.913], [3.038, 11.498, -0.913], [0.0, 5.69, -0.913], [0.0, 11.498, -0.913], [1.519, 4.504, 0.913], [1.519, 10.312, 0.913], [4.557, 4.504, 0.913], [4.557, 10.312, 0.913], [1.519, 7.116, 1.02], [1.519, 1.308, 1.02], [4.557, 7.116, 1.02], [4.557, 1.308, 1.02], [3.038, 5.907, 1.087], [3.038, 0.099, 1.087], [0.0, 5.907, 1.087], [0.0, 0.099, 1.087], [1.519, 2.918, 1.897], [1.519, 8.726, 1.897], [4.557, 2.918, 1.897], [4.557, 8.726, 1.897], [3.038, 2.961, 2.931], [3.038, 8.769, 2.931], [0.0, 2.961, 2.931], [0.0, 8.769, 2.931], [3.038, 5.772, 3.02], [3.038, 11.58, 3.02], [0.0, 5.772, 3.02], [0.0, 11.58, 3.02], [4.557, 5.814, 4.054], [4.557, 0.006, 4.054], [1.519, 5.814, 4.054], [1.519, 0.006, 4.054], [3.038, 2.826, 4.864], [3.038, 8.634, 4.864], [0.0, 2.826, 4.864], [0.0, 8.634, 4.864], [4.557, 1.616, 4.931], [4.557, 7.424, 4.931], [1.519, 1.616, 4.931], [1.519, 7.424, 4.931], [4.56, 4.246, 5.039], [4.551, 10.024, 5.056], [1.516, 4.245, 5.039], [1.514, 10.024, 5.055], [3.039, 3.085, 6.819], [-0.0, 3.089, 6.822], [6.067, 8.811, 6.937], [3.028, 8.816, 6.942], [1.526, 4.508, 7.001], [3.038, 5.72, 7.004], [4.553, 4.509, 7.003], [6.066, 11.409, 6.959], [3.027, 11.404, 6.972], [0.0, 5.713, 7.069], [1.504, 10.198, 7.077], [4.549, 10.198, 7.079], [-0.008, 1.456, 7.703], [3.034, 1.454, 7.705], [3.021, 7.266, 8.019], [6.07, 7.292, 8.049], [4.556, 1.531, 8.72], [1.51, 1.541, 8.713], [1.552, 4.355, 8.926], [4.545, 4.346, 8.928], [1.472, 10.074, 9.042], [4.549, 10.083, 9.043], [4.53, 7.285, 9.101], [1.52, 7.279, 9.117], [0.011, 4.511, 9.869], [3.046, 4.268, 9.966], [3.009, 10.067, 10.054], [6.049, 10.181, 10.111], [4.482, 1.362, 10.591], [1.562, 1.403, 10.581], [3.003, 0.168, 10.73], [6.061, 0.329, 10.755], [3.066, 2.652, 10.846], [0.056, 2.896, 10.893], [4.553, 7.226, 11.133], [3.055, 5.733, 11.139], [-0.021, 5.951, 10.996], [1.457, 7.217, 11.195], [3.003, 8.565, 11.21], [6.017, 8.666, 11.257], [0.187, 3.412, 12.67], [4.49, 10.718, 12.786], [1.442, 10.674, 12.816], [3.315, 5.144, 12.99], [4.408, 6.818, 13.075], [1.458, 6.998, 13.112], [1.812, 3.992, 13.237], [2.983, 9.618, 13.188], [5.988, 9.62, 13.208], [6.052, 1.745, 13.516], [2.956, 1.665, 13.571], [4.75, 4.007, 13.572], [1.468, 0.576, 14.267], [4.428, 0.591, 14.265], [6.012, 7.224, 14.434], [2.909, 7.346, 14.61], [2.992, 5.337, 14.953], [5.985, 11.078, 15.114], [2.879, 3.143, 14.987], [2.954, 11.069, 15.122], [5.9, 3.056, 15.316], [4.465, 9.739, 15.642], [1.426, 9.757, 15.658], [1.403, 1.889, 15.865], [4.418, 1.869, 15.88], [4.474, 7.594, 15.886], [1.396, 7.6, 15.906], [1.436, 5.527, 16.432], [4.423, 5.546, 16.457], [2.94, 0.637, 16.806], [5.976, 0.585, 16.819], [5.956, 4.222, 17.049], [2.921, 4.134, 17.145], [2.933, 7.962, 17.308], [5.971, 7.937, 17.27], [1.409, 2.898, 17.696], [4.437, 2.898, 17.707], [1.415, 0.739, 18.271], [4.451, 0.736, 18.274], [1.404, 10.249, 18.555], [4.459, 10.242, 18.547], [2.924, 5.136, 18.943], [5.964, 5.108, 18.945], [2.929, 8.924, 19.153], [5.969, 8.901, 19.137], [2.93, 1.147, 19.577], [5.965, 1.124, 19.58], [1.408, 7.577, 19.761], [4.45, 7.577, 19.76], [1.406, 5.487, 20.302], [4.446, 5.486, 20.301], [1.405, 3.41, 20.856], [4.45, 3.411, 20.864], [2.931, 9.888, 21.001], [5.964, 9.899, 20.996], [2.926, 2.097, 21.472], [5.968, 2.1, 21.471], [2.927, 5.843, 21.656], [5.965, 5.851, 21.655], [1.407, 0.774, 22.042], [4.447, 0.778, 22.045], [1.407, 10.281, 22.296], [4.449, 10.3, 22.301], [1.411, 8.123, 22.825], [4.444, 8.126, 22.813], [2.928, 3.099, 23.359], [5.966, 3.095, 23.359]]}}, {"contact_face": "(111)", "contact_strains_percent": [6.0, 3.4], "area_angstrom2": 70.6, "formula": "Ga63N23O104Ti49", "electron_barrier_eV": -0.03, "hole_barrier_eV": 4.22, "interface_energy_J_per_m2": -2.27, "rough_electron_barriers_at_the_semiconductors_upper_and_lower_faces_from_the_field_in_its_middle_eV": [-0.15, 0.09], "k_mesh": [4, 2, 1], "largest_force_eV_per_angstrom": 0.077, "relaxation_settled": true, "thickest_mixed_layer_angstrom": 2.2, "contact_atoms": 72, "contact_atoms_over_3.6_angstrom_from_the_semiconductors": 32, "structure_from_the_learned_potential": {"lattice_angstrom": [[-6.077, 0.0, 0.0], [-3.038, -11.616, 0.0], [-1.826, 2.079, 37.354]], "species": ["Ti", "Ti", "Ti", "N", "Ti", "N", "Ti", "Ti", "Ti", "Ti", "N", "N", "N", "Ti", "Ti", "N", "Ti", "Ti", "O", "Ti", "Ti", "N", "Ti", "Ti", "O", "O", "O", "O", "Ga", "O", "O", "Ga", "O", "Ga", "Ti", "Ga", "Ga", "Ga", "Ga", "O", "O", "O", "O", "O", "O", "O", "O", "Ga", "Ga", "Ga", "Ga", "Ga", "Ga", "Ga", "Ga", "O", "O", "O", "O", "O", "O", "O", "O", "O", "O", "O", "O", "O", "O", "O", "O", "Ga", "Ga", "Ga", "Ga", "Ga", "Ga", "Ga", "Ga", "O", "O", "O", "O", "O", "O", "O", "O", "Ga", "Ga", "Ga", "Ga", "Ga", "Ga", "Ga", "Ga", "O", "O", "O", "O", "O", "O", "O", "O", "O", "O", "O", "O", "O", "O", "O", "O", "Ga", "Ga", "Ga", "Ga", "Ga", "Ga", "Ga", "Ga", "O", "O", "O", "O", "O", "O", "O", "O", "Ga", "Ga", "Ga", "Ga", "Ga", "Ga", "Ga", "Ga", "O", "O", "O", "O", "O", "O", "O", "O", "O", "O", "O", "O", "O", "O", "O", "O", "Ga", "Ga", "Ga", "Ga", "Ga", "Ga", "Ga", "Ga", "O", "O", "O", "O", "O", "O", "O", "O", "Ga", "Ga", "Ga", "Ga", "Ga", "O", "Ga", "Ga", "Ga", "O", "O", "O", "O", "O", "O", "O", "O", "O", "O", "O", "O", "O", "Ti", "Ti", "Ti", "Ti", "O", "Ti", "Ti", "Ti", "Ti", "N", "N", "N", "O", "Ti", "Ti", "Ti", "Ti", "N", "N", "N", "Ti", "Ti", "Ti", "Ti", "N", "N", "Ti", "Ti", "Ti", "Ti", "N", "N", "Ti", "Ti", "Ti", "Ti", "N", "N", "Ti", "Ti", "Ti", "Ti", "N", "N", "Ti", "Ti", "Ti", "Ti", "N", "N"], "cartesian_positions_angstrom": [[-6.332, -8.56, -15.383], [-4.74, -2.734, -15.358], [-1.796, -2.924, -15.318], [-3.262, -1.173, -15.295], [-3.3, -8.784, -15.258], [-4.75, -7.131, -15.162], [-7.776, -11.233, -15.097], [-6.264, -5.497, -15.035], [-4.724, -11.459, -15.117], [-3.233, -5.576, -14.982], [-6.277, -3.48, -14.137], [-7.784, -9.364, -14.025], [-3.268, -3.512, -14.028], [-3.166, -1.47, -13.263], [-4.698, -7.212, -13.133], [-4.817, -11.625, -13.171], [-7.802, -7.418, -13.112], [-6.418, -1.512, -13.09], [-6.236, -5.857, -12.969], [-4.736, -4.344, -12.945], [-6.128, -10.084, -12.943], [-3.18, -5.881, -12.922], [-1.717, -4.342, -12.788], [-3.121, -10.307, -12.68], [-6.164, -0.39, -11.399], [-3.8, -1.488, -11.354], [-7.397, -10.104, -11.281], [-4.734, -9.91, -11.105], [-3.179, -8.402, -10.918], [-4.753, -7.263, -10.919], [-7.592, -7.331, -10.933], [-6.302, -3.245, -10.854], [-4.611, -4.264, -10.838], [-3.002, -3.117, -10.801], [-6.183, -8.593, -10.718], [-4.52, -0.119, -10.252], [-1.545, -5.551, -10.172], [-4.387, -11.45, -10.034], [-4.605, -5.785, -9.786], [-5.992, -11.638, -9.138], [-3.101, -8.697, -9.006], [-2.986, -5.802, -8.995], [-8.952, -11.489, -8.975], [-6.116, -2.834, -8.988], [-6.198, -5.78, -8.939], [-3.036, -2.91, -8.924], [-6.124, -8.771, -8.827], [-4.581, -2.872, -7.877], [-7.695, -8.686, -7.832], [-1.526, -2.866, -7.835], [-4.563, -8.692, -7.813], [-3.013, -0.05, -7.099], [-6.027, -0.054, -7.048], [-3.041, -5.852, -7.031], [-6.129, -5.882, -7.014], [-4.574, -7.052, -7.049], [-4.517, -1.276, -7.018], [-1.487, -1.25, -7.024], [-7.645, -7.103, -6.939], [-4.578, -4.462, -6.941], [-4.538, -10.284, -6.916], [-7.584, -10.271, -6.896], [-1.532, -4.454, -6.891], [-3.028, -11.466, -5.078], [-6.065, -11.467, -5.093], [-6.08, -5.655, -5.075], [-3.059, -5.649, -5.074], [-3.038, -8.846, -4.931], [-6.076, -8.846, -4.931], [-6.076, -3.038, -4.931], [-3.038, -3.038, -4.931], [-7.596, -10.055, -4.864], [-4.557, -10.055, -4.864], [-4.557, -4.247, -4.864], [-1.519, -4.247, -4.864], [-6.076, -1.428, -4.054], [-3.038, -1.428, -4.054], [-6.076, -7.236, -4.054], [-3.038, -7.236, -4.054], [-4.557, -1.385, -3.02], [-1.519, -1.385, -3.02], [-4.557, -7.193, -3.02], [-7.596, -7.193, -3.02], [-7.596, -10.19, -2.931], [-4.557, -10.19, -2.931], [-4.557, -4.382, -2.931], [-1.519, -4.382, -2.931], [-6.076, -10.147, -1.897], [-3.038, -10.147, -1.897], [-3.038, -4.339, -1.897], [-6.076, -4.339, -1.897], [-4.557, -1.52, -1.087], [-1.519, -1.52, -1.087], [-4.557, -7.328, -1.087], [-7.596, -7.328, -1.087], [-3.038, -2.729, -1.02], [-6.076, -2.729, -1.02], [-3.038, -8.537, -1.02], [-6.076, -8.537, -1.02], [-3.038, -0.118, -0.913], [-6.076, -0.118, -0.913], [-3.038, -5.926, -0.913], [-6.076, -5.926, -0.913], [-4.557, -1.303, 0.913], [-1.519, -1.303, 0.913], [-4.557, -7.111, 0.913], [-7.596, -7.111, 0.913], [-7.596, -10.308, 1.02], [-4.557, -10.308, 1.02], [-4.557, -4.5, 1.02], [-1.519, -4.5, 1.02], [-6.076, -11.517, 1.087], [-3.038, -11.517, 1.087], [-3.038, -5.709, 1.087], [-6.076, -5.709, 1.087], [-4.557, -2.89, 1.897], [-1.519, -2.89, 1.897], [-4.557, -8.698, 1.897], [-7.596, -8.698, 1.897], [-3.038, -2.847, 2.931], [-6.076, -2.847, 2.931], [-3.038, -8.655, 2.931], [-6.076, -8.655, 2.931], [-3.038, -0.036, 3.02], [-6.076, -0.036, 3.02], [-3.038, -5.844, 3.02], [-6.076, -5.844, 3.02], [-4.557, -11.61, 4.054], [-7.596, -11.61, 4.054], [-1.519, -5.802, 4.054], [-4.557, -5.802, 4.054], [-3.038, -2.982, 4.864], [-6.076, -2.982, 4.864], [-3.038, -8.79, 4.864], [-6.076, -8.79, 4.864], [-1.519, -4.192, 4.931], [-4.557, -4.192, 4.931], [-7.596, -10.0, 4.931], [-4.557, -10.0, 4.931], [-1.52, -1.582, 5.061], [-4.552, -1.58, 5.063], [-7.594, -7.38, 5.105], [-4.559, -7.378, 5.102], [-6.105, -2.77, 6.897], [-3.065, -2.765, 6.9], [-3.014, -8.565, 6.935], [-6.04, -8.57, 6.945], [-6.043, -0.185, 6.955], [-2.994, -0.174, 6.982], [-3.08, -5.986, 7.067], [-6.117, -5.98, 7.06], [-4.535, -1.369, 7.011], [-1.5, -1.377, 7.012], [-7.617, -7.185, 7.101], [-4.587, -7.184, 7.102], [-2.904, -10.189, 7.782], [-5.918, -10.179, 7.83], [-3.151, -4.348, 7.832], [-6.189, -4.347, 7.84], [-7.466, -10.241, 8.831], [-4.383, -10.244, 8.885], [-1.64, -4.262, 8.909], [-4.67, -4.273, 8.908], [-4.59, -1.498, 8.99], [-1.539, -1.48, 9.001], [-7.616, -7.231, 9.124], [-4.595, -7.234, 9.144], [-3.072, -1.473, 9.998], [-6.1, -1.403, 10.01], [-3.072, -7.271, 10.149], [-6.126, -7.278, 10.217], [-7.317, -10.233, 10.692], [-5.833, -9.053, 10.79], [-4.331, -10.188, 10.778], [-1.732, -4.243, 10.775], [-4.767, -4.228, 10.774], [-2.678, -8.97, 11.007], [-6.232, -5.457, 11.008], [-8.906, -11.494, 11.064], [-3.184, -5.563, 11.073], [-2.945, -0.008, 11.088], [-3.264, -3.003, 11.081], [-6.314, -2.892, 11.125], [-6.822, -7.456, 12.259], [-4.007, -7.603, 12.411], [-4.499, -10.309, 12.717], [-5.035, -4.218, 13.033], [-1.912, -4.184, 13.042], [-7.09, -10.041, 13.07], [-2.293, -8.307, 13.066], [-6.628, -5.717, 13.123], [-3.693, -5.82, 13.175], [-8.845, -11.228, 13.209], [-4.575, -1.291, 13.217], [-6.547, -2.55, 13.319], [-2.704, -0.182, 13.358], [-5.496, -8.565, 13.302], [-3.422, -2.89, 13.407], [-2.201, -6.584, 14.303], [-5.207, -6.483, 14.324], [-0.764, -0.78, 14.376], [-2.964, -9.514, 14.453], [-7.232, -10.007, 15.256], [-5.188, -4.5, 15.247], [-2.103, -4.641, 15.25], [-4.947, -1.221, 15.371], [-3.095, -0.083, 15.435], [-5.411, -8.878, 15.378], [-3.635, -3.048, 15.405], [-3.748, -7.459, 15.592], [-6.69, -7.124, 15.58], [-4.233, -10.634, 15.595], [-2.005, -1.766, 15.659], [-6.703, -5.292, 16.59], [-8.431, -11.068, 16.633], [-5.383, -8.855, 17.468], [-3.705, -3.213, 17.445], [-8.416, -9.242, 17.694], [-6.728, -3.487, 17.611], [-3.705, -7.54, 17.648], [-2.105, -1.845, 17.694], [-5.114, -5.897, 17.823], [-3.467, -0.03, 17.561], [-2.107, -6.152, 17.897], [-0.482, -0.496, 17.909], [-5.132, -4.042, 18.831], [-6.688, -9.838, 18.766], [-3.689, -7.673, 19.704], [-2.128, -1.907, 19.7], [-6.721, -7.931, 19.8], [-5.176, -2.187, 19.81], [-2.086, -6.284, 19.933], [-0.55, -0.514, 19.942], [-3.532, -4.634, 20.056], [-5.014, -10.415, 19.915], [-6.591, -4.879, 20.174], [-8.069, -10.743, 20.079], [-3.553, -2.736, 21.029], [-5.076, -8.552, 20.993]]}, "structure_relaxed_in_r2scan": {"lattice_angstrom": [[-6.077, 0.0, 0.0], [-3.038, -11.616, 0.0], [-1.752, 2.04, 37.277]], "species": ["Ti", "Ti", "Ti", "N", "Ti", "N", "Ti", "Ti", "Ti", "Ti", "N", "N", "N", "Ti", "Ti", "N", "Ti", "Ti", "O", "Ti", "Ti", "N", "Ti", "Ti", "O", "O", "O", "O", "Ga", "O", "O", "Ga", "O", "Ga", "Ti", "Ga", "Ga", "Ga", "Ga", "O", "O", "O", "O", "O", "O", "O", "O", "Ga", "Ga", "Ga", "Ga", "Ga", "Ga", "Ga", "Ga", "O", "O", "O", "O", "O", "O", "O", "O", "O", "O", "O", "O", "O", "O", "O", "O", "Ga", "Ga", "Ga", "Ga", "Ga", "Ga", "Ga", "Ga", "O", "O", "O", "O", "O", "O", "O", "O", "Ga", "Ga", "Ga", "Ga", "Ga", "Ga", "Ga", "Ga", "O", "O", "O", "O", "O", "O", "O", "O", "O", "O", "O", "O", "O", "O", "O", "O", "Ga", "Ga", "Ga", "Ga", "Ga", "Ga", "Ga", "Ga", "O", "O", "O", "O", "O", "O", "O", "O", "Ga", "Ga", "Ga", "Ga", "Ga", "Ga", "Ga", "Ga", "O", "O", "O", "O", "O", "O", "O", "O", "O", "O", "O", "O", "O", "O", "O", "O", "Ga", "Ga", "Ga", "Ga", "Ga", "Ga", "Ga", "Ga", "O", "O", "O", "O", "O", "O", "O", "O", "Ga", "Ga", "Ga", "Ga", "Ga", "O", "Ga", "Ga", "Ga", "O", "O", "O", "O", "O", "O", "O", "O", "O", "O", "O", "O", "O", "Ti", "Ti", "Ti", "Ti", "O", "Ti", "Ti", "Ti", "Ti", "N", "N", "N", "O", "Ti", "Ti", "Ti", "Ti", "N", "N", "N", "Ti", "Ti", "Ti", "Ti", "N", "N", "Ti", "Ti", "Ti", "Ti", "N", "N", "Ti", "Ti", "Ti", "Ti", "N", "N", "Ti", "Ti", "Ti", "Ti", "N", "N", "Ti", "Ti", "Ti", "Ti", "N", "N"], "cartesian_positions_angstrom": [[-6.36, -8.523, -15.381], [-4.747, -2.696, -15.338], [-1.787, -2.959, -15.3], [-3.271, -1.2, -15.252], [-3.353, -8.814, -15.202], [-4.777, -7.115, -15.153], [-7.754, -11.196, -15.092], [-6.249, -5.46, -15.024], [-4.731, -11.505, -15.066], [-3.218, -5.584, -14.975], [-6.284, -3.483, -14.11], [-7.775, -9.355, -13.983], [-3.263, -3.58, -14.078], [-3.177, -1.514, -13.205], [-4.711, -7.125, -13.134], [-4.79, -11.661, -13.126], [-7.787, -7.443, -13.073], [-6.397, -1.608, -13.065], [-6.274, -5.851, -12.96], [-4.719, -4.273, -12.934], [-6.084, -10.064, -12.942], [-3.147, -5.898, -12.894], [-1.761, -4.369, -12.77], [-3.064, -10.399, -12.658], [-6.156, -0.495, -11.339], [-3.546, -1.286, -11.198], [-7.444, -10.105, -11.205], [-4.703, -9.939, -11.092], [-3.16, -8.433, -10.928], [-4.734, -7.267, -10.9], [-7.574, -7.34, -10.911], [-6.303, -3.232, -10.862], [-4.657, -4.276, -10.796], [-3.041, -3.086, -10.875], [-6.163, -8.615, -10.766], [-4.533, -0.091, -10.171], [-1.55, -5.544, -10.162], [-4.436, -11.512, -10.064], [-4.608, -5.798, -9.783], [-5.984, -11.563, -9.029], [-3.095, -8.69, -8.964], [-3.001, -5.802, -8.946], [-9.013, -11.499, -8.936], [-6.122, -2.83, -8.965], [-6.193, -5.774, -8.898], [-3.029, -2.929, -8.929], [-6.124, -8.753, -8.8], [-4.574, -2.88, -7.901], [-7.683, -8.684, -7.833], [-1.534, -2.869, -7.84], [-4.571, -8.698, -7.82], [-3.012, -0.055, -7.092], [-6.039, -0.069, -7.044], [-3.045, -5.867, -7.026], [-6.127, -5.896, -7.008], [-4.575, -7.074, -6.974], [-4.522, -1.289, -6.997], [-1.496, -1.274, -6.96], [-7.645, -7.112, -6.888], [-4.576, -4.454, -6.894], [-4.538, -10.276, -6.858], [-7.597, -10.271, -6.859], [-1.534, -4.453, -6.854], [-3.027, -11.462, -5.038], [-6.072, -11.46, -5.051], [-6.082, -5.648, -5.037], [-3.058, -5.642, -5.034], [-3.038, -8.846, -4.931], [-6.076, -8.846, -4.931], [-6.076, -3.038, -4.931], [-3.038, -3.038, -4.931], [-7.596, -10.055, -4.864], [-4.557, -10.055, -4.864], [-4.557, -4.247, -4.864], [-1.519, -4.247, -4.864], [-6.076, -1.428, -4.054], [-3.038, -1.428, -4.054], [-6.076, -7.236, -4.054], [-3.038, -7.236, -4.054], [-4.557, -1.385, -3.02], [-1.519, -1.385, -3.02], [-4.557, -7.193, -3.02], [-7.596, -7.193, -3.02], [-7.596, -10.19, -2.931], [-4.557, -10.19, -2.931], [-4.557, -4.382, -2.931], [-1.519, -4.382, -2.931], [-6.076, -10.147, -1.897], [-3.038, -10.147, -1.897], [-3.038, -4.339, -1.897], [-6.076, -4.339, -1.897], [-4.557, -1.52, -1.087], [-1.519, -1.52, -1.087], [-4.557, -7.328, -1.087], [-7.596, -7.328, -1.087], [-3.038, -2.729, -1.02], [-6.076, -2.729, -1.02], [-3.038, -8.537, -1.02], [-6.076, -8.537, -1.02], [-3.038, -0.118, -0.913], [-6.076, -0.118, -0.913], [-3.038, -5.926, -0.913], [-6.076, -5.926, -0.913], [-4.557, -1.303, 0.913], [-1.519, -1.303, 0.913], [-4.557, -7.111, 0.913], [-7.596, -7.111, 0.913], [-7.596, -10.308, 1.02], [-4.557, -10.308, 1.02], [-4.557, -4.5, 1.02], [-1.519, -4.5, 1.02], [-6.076, -11.517, 1.087], [-3.038, -11.517, 1.087], [-3.038, -5.709, 1.087], [-6.076, -5.709, 1.087], [-4.557, -2.89, 1.897], [-1.519, -2.89, 1.897], [-4.557, -8.698, 1.897], [-7.596, -8.698, 1.897], [-3.038, -2.847, 2.931], [-6.076, -2.847, 2.931], [-3.038, -8.655, 2.931], [-6.076, -8.655, 2.931], [-3.038, -0.036, 3.02], [-6.076, -0.036, 3.02], [-3.038, -5.844, 3.02], [-6.076, -5.844, 3.02], [-4.557, -11.61, 4.054], [-7.596, -11.61, 4.054], [-1.519, -5.802, 4.054], [-4.557, -5.802, 4.054], [-3.038, -2.982, 4.864], [-6.076, -2.982, 4.864], [-3.038, -8.79, 4.864], [-6.076, -8.79, 4.864], [-1.519, -4.192, 4.931], [-4.557, -4.192, 4.931], [-7.596, -10.0, 4.931], [-4.557, -10.0, 4.931], [-1.521, -1.591, 5.021], [-4.553, -1.59, 5.023], [-7.6, -7.386, 5.065], [-4.567, -7.385, 5.063], [-6.114, -2.773, 6.858], [-3.073, -2.768, 6.861], [-3.015, -8.568, 6.891], [-6.043, -8.572, 6.903], [-6.034, -0.177, 6.883], [-2.986, -0.165, 6.918], [-3.106, -5.973, 7.014], [-6.145, -5.973, 7.021], [-4.528, -1.362, 7.006], [-1.493, -1.369, 7.008], [-7.644, -7.177, 7.124], [-4.608, -7.175, 7.123], [-2.885, -10.195, 7.764], [-5.906, -10.181, 7.817], [-3.178, -4.35, 7.837], [-6.215, -4.348, 7.846], [-7.452, -10.25, 8.791], [-4.368, -10.254, 8.833], [-1.666, -4.248, 8.88], [-4.697, -4.259, 8.882], [-4.59, -1.481, 8.944], [-1.536, -1.465, 8.956], [-7.672, -7.239, 9.094], [-4.626, -7.23, 9.102], [-3.07, -1.472, 9.976], [-6.101, -1.409, 9.993], [-3.13, -7.281, 10.182], [-6.173, -7.279, 10.207], [-7.306, -10.236, 10.688], [-5.822, -9.06, 10.691], [-4.32, -10.195, 10.754], [-1.756, -4.234, 10.782], [-4.794, -4.223, 10.788], [-2.68, -8.999, 10.938], [-6.264, -5.456, 10.928], [-8.884, -11.498, 11.007], [-3.214, -5.538, 10.996], [-2.922, 0.007, 11.025], [-3.289, -2.986, 11.021], [-6.329, -2.897, 11.069], [-6.821, -7.453, 12.183], [-3.978, -7.559, 12.296], [-4.478, -10.295, 12.67], [-5.024, -4.206, 12.902], [-1.941, -4.209, 12.92], [-7.07, -10.051, 13.007], [-2.296, -8.317, 13.039], [-6.619, -5.723, 13.076], [-3.666, -5.813, 13.134], [-8.84, -11.244, 13.197], [-4.521, -1.251, 13.199], [-6.591, -2.621, 13.322], [-2.65, -0.197, 13.318], [-5.491, -8.559, 13.272], [-3.419, -2.886, 13.378], [-2.188, -6.578, 14.303], [-5.189, -6.436, 14.304], [-0.749, -0.813, 14.346], [-2.934, -9.493, 14.463], [-7.185, -10.019, 15.2], [-5.228, -4.436, 15.185], [-2.111, -4.639, 15.228], [-4.921, -1.233, 15.334], [-3.056, -0.082, 15.388], [-5.38, -8.875, 15.331], [-3.637, -3.04, 15.381], [-3.737, -7.516, 15.511], [-6.681, -7.134, 15.516], [-4.18, -10.637, 15.578], [-1.981, -1.78, 15.631], [-6.685, -5.294, 16.533], [-8.371, -11.071, 16.585], [-5.361, -8.845, 17.419], [-3.684, -3.179, 17.392], [-8.401, -9.266, 17.659], [-6.754, -3.523, 17.604], [-3.676, -7.558, 17.592], [-2.092, -1.826, 17.66], [-5.06, -5.88, 17.738], [-3.45, -0.022, 17.538], [-2.064, -6.203, 17.851], [-0.432, -0.523, 17.857], [-5.098, -4.06, 18.772], [-6.647, -9.854, 18.725], [-3.669, -7.648, 19.665], [-2.093, -1.877, 19.657], [-6.715, -7.992, 19.779], [-5.158, -2.226, 19.771], [-2.038, -6.312, 19.873], [-0.511, -0.533, 19.893], [-3.469, -4.63, 19.951], [-4.974, -10.408, 19.874], [-6.522, -4.951, 20.108], [-8.022, -10.79, 20.034], [-3.496, -2.776, 20.959], [-5.031, -8.585, 20.952]]}}, {"contact_face": "(111)", "contact_strains_percent": [6.0, 3.4], "area_angstrom2": 70.6, "formula": "Ga63N23O104Ti48", "electron_barrier_eV": 0.11, "hole_barrier_eV": 4.08, "interface_energy_J_per_m2": -2.25, "rough_electron_barriers_at_the_semiconductors_upper_and_lower_faces_from_the_field_in_its_middle_eV": [0.34, -0.12], "k_mesh": [4, 2, 1], "largest_force_eV_per_angstrom": 0.093, "relaxation_settled": true, "thickest_mixed_layer_angstrom": 0.2, "contact_atoms": 71, "contact_atoms_over_3.6_angstrom_from_the_semiconductors": 34, "structure_from_the_learned_potential": {"lattice_angstrom": [[-6.077, 0.0, 0.0], [-3.038, -11.616, 0.0], [1.088, -5.016, 37.65]], "species": ["Ti", "Ti", "Ti", "Ti", "N", "N", "Ti", "Ti", "Ti", "Ti", "N", "N", "N", "N", "Ti", "Ti", "Ti", "O", "Ti", "N", "Ti", "Ti", "Ti", "Ti", "O", "O", "O", "O", "O", "Ga", "O", "O", "O", "Ga", "Ga", "Ga", "Ga", "Ga", "Ga", "O", "O", "O", "O", "O", "O", "O", "O", "Ga", "Ga", "Ga", "Ga", "Ga", "Ga", "Ga", "Ga", "O", "O", "O", "O", "O", "O", "O", "O", "O", "O", "O", "O", "O", "O", "O", "O", "Ga", "Ga", "Ga", "Ga", "Ga", "Ga", "Ga", "Ga", "O", "O", "O", "O", "O", "O", "O", "O", "Ga", "Ga", "Ga", "Ga", "Ga", "Ga", "Ga", "Ga", "O", "O", "O", "O", "O", "O", "O", "O", "O", "O", "O", "O", "O", "O", "O", "O", "Ga", "Ga", "Ga", "Ga", "Ga", "Ga", "Ga", "Ga", "O", "O", "O", "O", "O", "O", "O", "O", "Ga", "Ga", "Ga", "Ga", "Ga", "Ga", "Ga", "Ga", "O", "O", "O", "O", "O", "O", "O", "O", "O", "O", "O", "O", "O", "O", "O", "O", "Ga", "Ga", "Ga", "Ga", "Ga", "Ga", "Ga", "Ga", "O", "O", "O", "O", "O", "O", "O", "O", "Ga", "Ga", "Ga", "Ga", "Ga", "Ga", "Ga", "Ga", "O", "O", "O", "O", "O", "O", "O", "O", "O", "O", "O", "O", "Ti", "Ti", "O", "Ti", "Ti", "O", "Ti", "N", "O", "Ti", "Ti", "Ti", "N", "N", "N", "Ti", "Ti", "Ti", "Ti", "N", "N", "Ti", "Ti", "Ti", "Ti", "N", "N", "Ti", "Ti", "Ti", "Ti", "N", "N", "Ti", "Ti", "Ti", "Ti", "N", "N", "Ti", "Ti", "Ti", "Ti", "N", "N", "Ti", "Ti", "Ti", "Ti", "N", "N"], "cartesian_positions_angstrom": [[-3.89, -6.33, -15.333], [-8.802, -11.612, -15.285], [-2.876, -0.17, -15.298], [-4.425, -9.183, -15.18], [-4.316, -1.697, -15.19], [-5.731, -7.471, -15.168], [-2.9, -3.342, -15.138], [-6.981, -5.702, -15.086], [-5.971, -2.943, -15.007], [-7.51, -8.76, -14.936], [-4.382, -10.969, -14.148], [-2.784, -5.123, -14.019], [-7.43, -10.862, -13.959], [-3.275, -8.226, -13.798], [-4.466, -1.425, -13.175], [-5.307, -7.461, -13.157], [-4.579, -4.615, -12.987], [-6.521, -5.867, -12.957], [-1.26, -1.114, -12.957], [-5.96, -2.827, -12.932], [-1.417, -4.1, -12.883], [-2.922, -10.151, -12.865], [-2.409, -6.776, -12.827], [-5.929, -10.254, -12.816], [-4.093, -6.356, -11.805], [-5.551, -8.638, -11.696], [-4.335, -10.964, -11.684], [-7.604, -10.15, -11.281], [-4.528, -1.464, -11.015], [-3.025, -2.85, -10.935], [-1.46, -4.248, -10.904], [-4.601, -4.09, -10.905], [-1.421, -1.665, -10.887], [-6.01, -2.848, -10.695], [-7.098, -8.388, -10.63], [-7.572, -5.981, -10.081], [-4.471, -5.743, -10.036], [-7.551, -11.519, -10.008], [-4.479, -11.64, -9.966], [-6.017, -5.848, -9.08], [-6.017, -11.464, -9.043], [-2.982, -5.757, -9.012], [-3.03, -2.859, -8.981], [-9.048, -11.527, -8.989], [-3.065, -8.716, -8.981], [-6.276, -8.73, -8.95], [-6.041, -2.888, -8.839], [-4.621, -8.692, -8.015], [-1.534, -2.894, -7.865], [-4.498, -2.872, -7.828], [-7.752, -8.69, -7.779], [-6.076, -5.886, -7.05], [-3.058, -5.889, -7.04], [-6.05, -11.635, -7.029], [-6.066, -0.052, -7.022], [-1.513, -1.249, -7.056], [-4.586, -7.1, -7.068], [-4.514, -1.239, -7.018], [-7.61, -7.061, -6.975], [-4.581, -10.251, -6.938], [-1.512, -4.472, -6.91], [-4.539, -4.475, -6.912], [-7.608, -10.29, -6.868], [-3.053, -11.468, -5.069], [-6.064, -11.463, -5.061], [-6.07, -5.653, -5.073], [-3.049, -5.656, -5.07], [-3.038, -8.846, -4.931], [-6.076, -8.846, -4.931], [-6.076, -3.038, -4.931], [-3.038, -3.038, -4.931], [-7.596, -10.055, -4.864], [-4.557, -10.055, -4.864], [-4.557, -4.247, -4.864], [-1.519, -4.247, -4.864], [-6.076, -1.428, -4.054], [-3.038, -1.428, -4.054], [-6.076, -7.236, -4.054], [-3.038, -7.236, -4.054], [-4.557, -1.385, -3.02], [-1.519, -1.385, -3.02], [-4.557, -7.193, -3.02], [-7.596, -7.193, -3.02], [-7.596, -10.19, -2.931], [-4.557, -10.19, -2.931], [-4.557, -4.382, -2.931], [-1.519, -4.382, -2.931], [-6.076, -10.147, -1.897], [-3.038, -10.147, -1.897], [-3.038, -4.339, -1.897], [-6.076, -4.339, -1.897], [-4.557, -1.52, -1.087], [-1.519, -1.52, -1.087], [-4.557, -7.328, -1.087], [-7.596, -7.328, -1.087], [-3.038, -2.729, -1.02], [-6.076, -2.729, -1.02], [-3.038, -8.537, -1.02], [-6.076, -8.537, -1.02], [-3.038, -0.118, -0.913], [-6.076, -0.118, -0.913], [-3.038, -5.926, -0.913], [-6.076, -5.926, -0.913], [-4.557, -1.303, 0.913], [-1.519, -1.303, 0.913], [-4.557, -7.111, 0.913], [-7.596, -7.111, 0.913], [-7.596, -10.308, 1.02], [-4.557, -10.308, 1.02], [-4.557, -4.5, 1.02], [-1.519, -4.5, 1.02], [-6.076, -11.517, 1.087], [-3.038, -11.517, 1.087], [-3.038, -5.709, 1.087], [-6.076, -5.709, 1.087], [-4.557, -2.89, 1.897], [-1.519, -2.89, 1.897], [-4.557, -8.698, 1.897], [-7.596, -8.698, 1.897], [-3.038, -2.847, 2.931], [-6.076, -2.847, 2.931], [-3.038, -8.655, 2.931], [-6.076, -8.655, 2.931], [-3.038, -0.036, 3.02], [-6.076, -0.036, 3.02], [-3.038, -5.844, 3.02], [-6.076, -5.844, 3.02], [-4.557, -11.61, 4.054], [-7.596, -11.61, 4.054], [-1.519, -5.802, 4.054], [-4.557, -5.802, 4.054], [-3.038, -2.982, 4.864], [-6.076, -2.982, 4.864], [-3.038, -8.79, 4.864], [-6.076, -8.79, 4.864], [-1.519, -4.192, 4.931], [-4.557, -4.192, 4.931], [-7.596, -10.0, 4.931], [-4.557, -10.0, 4.931], [-1.524, -1.572, 5.075], [-4.559, -1.572, 5.074], [-7.592, -7.39, 5.058], [-4.556, -7.391, 5.058], [-3.033, -8.583, 6.898], [-6.08, -2.748, 6.901], [-3.044, -2.745, 6.906], [-6.074, -8.584, 6.905], [-3.033, -5.972, 6.944], [-6.071, -5.976, 6.952], [-6.087, -0.141, 6.992], [-3.047, -0.14, 7.008], [-4.551, -7.175, 7.023], [-7.592, -7.174, 7.025], [-4.568, -1.347, 7.054], [-1.528, -1.349, 7.058], [-6.068, -4.36, 7.796], [-3.041, -4.361, 7.798], [-3.036, -10.158, 7.862], [-6.078, -10.154, 7.876], [-1.515, -4.387, 8.835], [-4.556, -4.394, 8.847], [-4.55, -10.161, 8.946], [-7.604, -10.152, 8.953], [-4.535, -7.292, 8.968], [-7.586, -7.283, 8.976], [-4.587, -1.375, 9.028], [-1.537, -1.396, 9.038], [-6.056, -7.226, 9.987], [-3.025, -7.237, 10.004], [-3.068, -1.408, 10.059], [-6.095, -1.402, 10.078], [-1.522, -4.263, 10.707], [-4.559, -4.32, 10.746], [-4.553, -10.065, 10.834], [-7.56, -10.044, 10.845], [-3.063, -3.068, 10.859], [-6.062, -3.062, 10.876], [-6.05, -8.801, 10.953], [-3.018, -8.793, 11.034], [-6.05, -5.719, 11.042], [-3.032, -5.726, 11.046], [-6.125, -11.508, 11.193], [-3.104, -11.517, 11.244], [-1.501, -4.471, 12.59], [-4.527, -4.544, 12.708], [-4.566, -9.876, 12.784], [-7.537, -9.838, 12.793], [-2.984, -5.74, 13.3], [-6.076, -5.718, 13.306], [-7.533, -7.292, 13.399], [-1.431, -0.113, 13.439], [-3.044, -8.771, 13.474], [-2.956, -1.691, 13.53], [-4.508, -0.04, 13.476], [-4.54, -7.232, 13.497], [-6.012, -1.648, 13.568], [-5.991, -8.726, 13.63], [-4.5, -3.077, 13.894], [-1.46, -3.148, 13.938], [-6.028, -11.007, 14.641], [-2.995, -10.888, 14.676], [-1.457, -5.076, 14.871], [-4.485, -7.141, 15.542], [-2.966, -1.299, 15.627], [-7.602, -7.012, 15.559], [-6.02, -1.241, 15.667], [-6.05, -8.537, 15.69], [-4.495, -2.819, 15.846], [-4.582, -10.27, 15.886], [-7.52, -10.13, 15.918], [-3.039, -4.464, 15.974], [-6.012, -4.314, 15.999], [-3.01, -6.392, 16.912], [-1.478, -0.532, 16.936], [-4.513, -2.696, 17.825], [-6.028, -8.507, 17.75], [-1.457, -2.455, 17.911], [-2.979, -8.269, 17.905], [-6.093, -4.142, 18.01], [-7.591, -9.923, 17.973], [-4.633, -5.8, 18.129], [-3.091, 0.048, 18.148], [-1.598, -5.567, 18.252], [-3.077, -11.328, 18.231], [-4.606, -7.69, 19.117], [-3.053, -1.844, 19.132], [-6.11, -4.029, 20.006], [-7.539, -9.857, 20.04], [-3.039, -3.714, 20.15], [-4.5, -9.536, 20.185], [-1.617, -5.402, 20.281], [-3.06, -11.23, 20.27], [-6.259, -7.083, 20.304], [-4.723, -1.309, 20.275], [-3.21, -6.786, 20.445], [-1.665, -0.943, 20.476], [-6.181, -8.954, 21.34], [-4.702, -3.161, 21.314]]}, "structure_relaxed_in_r2scan": {"lattice_angstrom": [[-6.077, 0.0, 0.0], [-3.038, -11.616, 0.0], [1.015, -5.039, 37.671]], "species": ["Ti", "Ti", "Ti", "Ti", "N", "N", "Ti", "Ti", "Ti", "Ti", "N", "N", "N", "N", "Ti", "Ti", "Ti", "O", "Ti", "N", "Ti", "Ti", "Ti", "Ti", "O", "O", "O", "O", "O", "Ga", "O", "O", "O", "Ga", "Ga", "Ga", "Ga", "Ga", "Ga", "O", "O", "O", "O", "O", "O", "O", "O", "Ga", "Ga", "Ga", "Ga", "Ga", "Ga", "Ga", "Ga", "O", "O", "O", "O", "O", "O", "O", "O", "O", "O", "O", "O", "O", "O", "O", "O", "Ga", "Ga", "Ga", "Ga", "Ga", "Ga", "Ga", "Ga", "O", "O", "O", "O", "O", "O", "O", "O", "Ga", "Ga", "Ga", "Ga", "Ga", "Ga", "Ga", "Ga", "O", "O", "O", "O", "O", "O", "O", "O", "O", "O", "O", "O", "O", "O", "O", "O", "Ga", "Ga", "Ga", "Ga", "Ga", "Ga", "Ga", "Ga", "O", "O", "O", "O", "O", "O", "O", "O", "Ga", "Ga", "Ga", "Ga", "Ga", "Ga", "Ga", "Ga", "O", "O", "O", "O", "O", "O", "O", "O", "O", "O", "O", "O", "O", "O", "O", "O", "Ga", "Ga", "Ga", "Ga", "Ga", "Ga", "Ga", "Ga", "O", "O", "O", "O", "O", "O", "O", "O", "Ga", "Ga", "Ga", "Ga", "Ga", "Ga", "Ga", "Ga", "O", "O", "O", "O", "O", "O", "O", "O", "O", "O", "O", "O", "Ti", "Ti", "O", "Ti", "Ti", "O", "Ti", "N", "O", "Ti", "Ti", "Ti", "N", "N", "N", "Ti", "Ti", "Ti", "Ti", "N", "N", "Ti", "Ti", "Ti", "Ti", "N", "N", "Ti", "Ti", "Ti", "Ti", "N", "N", "Ti", "Ti", "Ti", "Ti", "N", "N", "Ti", "Ti", "Ti", "Ti", "N", "N", "Ti", "Ti", "Ti", "Ti", "N", "N"], "cartesian_positions_angstrom": [[-3.955, -6.218, -15.36], [-8.79, -11.559, -15.267], [-2.822, -0.156, -15.281], [-4.43, -9.149, -15.181], [-4.314, -1.654, -15.178], [-5.75, -7.431, -15.162], [-2.953, -3.336, -15.168], [-7.044, -5.657, -15.101], [-6.015, -2.871, -14.966], [-7.482, -8.774, -14.928], [-4.347, -10.923, -14.121], [-2.836, -5.078, -14.008], [-7.41, -10.802, -13.941], [-3.277, -8.247, -13.782], [-4.421, -1.435, -13.171], [-5.363, -7.42, -13.148], [-4.671, -4.591, -12.982], [-6.585, -5.836, -12.935], [-1.206, -1.06, -12.888], [-5.959, -2.803, -12.867], [-1.492, -4.066, -12.9], [-2.886, -10.1, -12.854], [-2.453, -6.784, -12.845], [-5.885, -10.228, -12.821], [-4.123, -6.356, -11.791], [-5.441, -8.65, -11.669], [-4.276, -10.963, -11.656], [-7.553, -10.159, -11.255], [-4.522, -1.47, -10.97], [-3.032, -2.873, -10.922], [-1.446, -4.259, -10.864], [-4.612, -4.098, -10.877], [-1.439, -1.662, -10.845], [-6.023, -2.857, -10.716], [-7.012, -8.377, -10.69], [-7.548, -5.98, -10.061], [-4.464, -5.754, -10.029], [-7.536, -11.517, -9.992], [-4.467, -11.633, -9.944], [-5.994, -5.86, -9.028], [-6.004, -11.469, -9.001], [-2.979, -5.776, -8.984], [-3.031, -2.873, -8.935], [-9.036, -11.525, -8.952], [-3.107, -8.715, -8.92], [-6.281, -8.724, -8.923], [-6.043, -2.885, -8.826], [-4.653, -8.688, -7.979], [-1.527, -2.893, -7.861], [-4.507, -2.872, -7.826], [-7.765, -8.688, -7.789], [-6.079, -5.892, -7.044], [-3.059, -5.897, -7.036], [-6.048, -11.645, -7.022], [-6.06, -0.056, -7.014], [-1.506, -1.259, -7.013], [-4.59, -7.105, -6.996], [-4.514, -1.25, -6.979], [-7.614, -7.069, -6.938], [-4.589, -10.257, -6.893], [-1.51, -4.474, -6.886], [-4.54, -4.475, -6.881], [-7.607, -10.287, -6.844], [-3.05, -11.461, -5.041], [-6.068, -11.458, -5.032], [-6.074, -5.646, -5.044], [-3.047, -5.648, -5.043], [-3.038, -8.846, -4.931], [-6.076, -8.846, -4.931], [-6.076, -3.038, -4.931], [-3.038, -3.038, -4.931], [-7.596, -10.055, -4.864], [-4.557, -10.055, -4.864], [-4.557, -4.247, -4.864], [-1.519, -4.247, -4.864], [-6.076, -1.428, -4.054], [-3.038, -1.428, -4.054], [-6.076, -7.236, -4.054], [-3.038, -7.236, -4.054], [-4.557, -1.385, -3.02], [-1.519, -1.385, -3.02], [-4.557, -7.193, -3.02], [-7.596, -7.193, -3.02], [-7.596, -10.19, -2.931], [-4.557, -10.19, -2.931], [-4.557, -4.382, -2.931], [-1.519, -4.382, -2.931], [-6.076, -10.147, -1.897], [-3.038, -10.147, -1.897], [-3.038, -4.339, -1.897], [-6.076, -4.339, -1.897], [-4.557, -1.52, -1.087], [-1.519, -1.52, -1.087], [-4.557, -7.328, -1.087], [-7.596, -7.328, -1.087], [-3.038, -2.729, -1.02], [-6.076, -2.729, -1.02], [-3.038, -8.537, -1.02], [-6.076, -8.537, -1.02], [-3.038, -0.118, -0.913], [-6.076, -0.118, -0.913], [-3.038, -5.926, -0.913], [-6.076, -5.926, -0.913], [-4.557, -1.303, 0.913], [-1.519, -1.303, 0.913], [-4.557, -7.111, 0.913], [-7.596, -7.111, 0.913], [-7.596, -10.308, 1.02], [-4.557, -10.308, 1.02], [-4.557, -4.5, 1.02], [-1.519, -4.5, 1.02], [-6.076, -11.517, 1.087], [-3.038, -11.517, 1.087], [-3.038, -5.709, 1.087], [-6.076, -5.709, 1.087], [-4.557, -2.89, 1.897], [-1.519, -2.89, 1.897], [-4.557, -8.698, 1.897], [-7.596, -8.698, 1.897], [-3.038, -2.847, 2.931], [-6.076, -2.847, 2.931], [-3.038, -8.655, 2.931], [-6.076, -8.655, 2.931], [-3.038, -0.036, 3.02], [-6.076, -0.036, 3.02], [-3.038, -5.844, 3.02], [-6.076, -5.844, 3.02], [-4.557, -11.61, 4.054], [-7.596, -11.61, 4.054], [-1.519, -5.802, 4.054], [-4.557, -5.802, 4.054], [-3.038, -2.982, 4.864], [-6.076, -2.982, 4.864], [-3.038, -8.79, 4.864], [-6.076, -8.79, 4.864], [-1.519, -4.192, 4.931], [-4.557, -4.192, 4.931], [-7.596, -10.0, 4.931], [-4.557, -10.0, 4.931], [-1.517, -1.581, 5.039], [-4.552, -1.581, 5.038], [-7.59, -7.397, 5.027], [-4.554, -7.397, 5.027], [-3.03, -8.581, 6.867], [-6.069, -2.752, 6.868], [-3.032, -2.752, 6.871], [-6.071, -8.582, 6.872], [-3.027, -5.963, 6.906], [-6.066, -5.966, 6.91], [-6.069, -0.139, 6.948], [-3.029, -0.137, 6.962], [-4.546, -7.168, 7.017], [-7.586, -7.168, 7.02], [-4.55, -1.345, 7.043], [-1.511, -1.346, 7.047], [-6.058, -4.363, 7.798], [-3.029, -4.364, 7.802], [-3.026, -10.162, 7.853], [-6.069, -10.158, 7.869], [-1.504, -4.381, 8.822], [-4.545, -4.388, 8.831], [-4.54, -10.157, 8.908], [-7.593, -10.151, 8.916], [-4.536, -7.284, 8.937], [-7.585, -7.275, 8.944], [-4.552, -1.401, 8.979], [-1.503, -1.416, 8.988], [-6.057, -7.241, 9.976], [-3.025, -7.254, 9.988], [-3.032, -1.422, 10.025], [-6.061, -1.416, 10.041], [-1.5, -4.295, 10.724], [-4.538, -4.337, 10.758], [-4.552, -10.087, 10.83], [-7.569, -10.079, 10.847], [-3.038, -3.078, 10.823], [-6.042, -3.069, 10.847], [-6.057, -8.819, 10.914], [-3.024, -8.808, 10.989], [-6.044, -5.714, 10.998], [-3.024, -5.724, 11.002], [-6.065, -11.497, 11.094], [-3.034, -11.497, 11.13], [-1.502, -4.478, 12.612], [-4.516, -4.554, 12.728], [-4.569, -9.903, 12.771], [-7.545, -9.867, 12.785], [-2.978, -5.76, 13.352], [-6.052, -5.714, 13.373], [-7.524, -7.311, 13.436], [-1.485, -0.111, 13.515], [-3.048, -8.81, 13.541], [-3.001, -1.709, 13.545], [-4.549, -0.054, 13.555], [-4.533, -7.244, 13.51], [-6.015, -1.652, 13.599], [-6.0, -8.739, 13.66], [-4.534, -3.073, 13.92], [-1.477, -3.157, 13.971], [-6.063, -11.026, 14.696], [-3.018, -10.867, 14.735], [-1.476, -5.096, 14.891], [-4.497, -7.187, 15.559], [-2.986, -1.316, 15.658], [-7.601, -6.996, 15.6], [-6.023, -1.234, 15.716], [-6.075, -8.556, 15.741], [-4.519, -2.831, 15.876], [-4.615, -10.287, 15.92], [-7.538, -10.108, 15.94], [-3.077, -4.493, 15.981], [-6.052, -4.302, 16.035], [-3.047, -6.398, 16.945], [-1.523, -0.538, 16.976], [-4.555, -2.734, 17.863], [-6.065, -8.521, 17.778], [-1.482, -2.422, 17.975], [-3.001, -8.208, 17.977], [-6.134, -4.138, 18.059], [-7.641, -9.917, 18.007], [-4.716, -5.815, 18.128], [-3.167, 0.025, 18.159], [-1.663, -5.502, 18.277], [-3.143, -11.282, 18.262], [-4.661, -7.668, 19.144], [-3.112, -1.837, 19.165], [-6.161, -4.036, 20.058], [-7.588, -9.87, 20.07], [-3.074, -3.658, 20.211], [-4.56, -9.47, 20.231], [-1.674, -5.382, 20.311], [-3.141, -11.198, 20.28], [-6.34, -7.092, 20.305], [-4.802, -1.277, 20.297], [-3.307, -6.715, 20.487], [-1.746, -0.897, 20.508], [-6.244, -8.918, 21.376], [-4.757, -3.124, 21.353]]}}, {"contact_face": "(210)", "contact_strains_percent": [5.3, 0.5], "area_angstrom2": 70.6, "formula": "Ga70N22O112Ti50", "electron_barrier_eV": 0.58, "hole_barrier_eV": 3.61, "interface_energy_J_per_m2": -1.24, "rough_electron_barriers_at_the_semiconductors_upper_and_lower_faces_from_the_field_in_its_middle_eV": [0.73, 0.42], "k_mesh": [4, 2, 1], "largest_force_eV_per_angstrom": 0.096, "relaxation_settled": true, "thickest_mixed_layer_angstrom": 1.3, "contact_atoms": 72, "contact_atoms_over_3.6_angstrom_from_the_semiconductors": 39, "structure_from_the_learned_potential": {"lattice_angstrom": [[6.077, 0.0, 0.0], [0.0, 11.616, 0.0], [-1.502, -5.851, 40.486]], "species": ["Ti", "Ti", "N", "N", "Ti", "Ti", "Ti", "Ti", "N", "N", "Ti", "Ti", "Ti", "Ti", "N", "N", "Ti", "Ti", "Ti", "Ti", "O", "Ga", "Ga", "O", "O", "O", "O", "O", "Ga", "O", "O", "Ti", "O", "O", "O", "O", "Ga", "Ga", "O", "O", "O", "Ga", "O", "Ga", "Ga", "Ga", "Ga", "Ga", "O", "O", "O", "O", "O", "O", "O", "O", "Ga", "Ga", "Ga", "Ga", "Ga", "Ga", "Ga", "Ga", "O", "O", "O", "O", "O", "O", "O", "O", "O", "O", "O", "O", "O", "O", "O", "O", "Ga", "Ga", "Ga", "Ga", "Ga", "Ga", "Ga", "Ga", "O", "O", "O", "O", "O", "O", "O", "O", "Ga", "Ga", "Ga", "Ga", "Ga", "Ga", "Ga", "Ga", "O", "O", "O", "O", "O", "O", "O", "O", "O", "O", "O", "O", "O", "O", "O", "O", "Ga", "Ga", "Ga", "Ga", "Ga", "Ga", "Ga", "Ga", "O", "O", "O", "O", "O", "O", "O", "O", "Ga", "Ga", "Ga", "Ga", "Ga", "Ga", "Ga", "Ga", "O", "O", "O", "O", "O", "O", "O", "O", "O", "O", "O", "O", "O", "O", "O", "O", "Ga", "Ga", "Ga", "Ga", "Ga", "Ga", "Ga", "Ga", "O", "O", "O", "O", "O", "O", "O", "O", "Ga", "Ga", "Ga", "Ga", "Ga", "Ga", "O", "O", "O", "O", "O", "Ga", "Ga", "O", "O", "O", "O", "O", "Ga", "O", "O", "Ti", "O", "O", "Ga", "Ga", "O", "O", "Ti", "Ti", "Ti", "Ti", "N", "N", "Ti", "Ti", "Ti", "Ti", "N", "N", "Ti", "Ti", "Ti", "Ti", "N", "N", "Ti", "Ti", "Ti", "Ti", "N", "N", "Ti", "Ti", "Ti", "Ti", "N", "N", "Ti", "Ti", "Ti", "Ti", "N", "N", "Ti", "Ti", "Ti", "Ti", "N", "N", "Ti", "Ti", "Ti", "Ti", "N", "N", "Ti", "Ti"], "cartesian_positions_angstrom": [[1.506, 4.612, -17.212], [4.548, 4.628, -17.208], [4.544, 0.869, -17.103], [1.506, 0.859, -17.097], [1.51, 8.649, -16.971], [4.54, 8.626, -16.947], [3.023, 2.204, -16.55], [6.067, 2.196, -16.528], [3.017, 4.172, -15.823], [0.003, 4.178, -15.807], [0.012, 6.386, -15.541], [3.009, 6.402, -15.534], [4.55, -0.004, -15.224], [1.491, -0.033, -15.223], [1.528, 7.754, -15.146], [4.528, 7.746, -15.086], [0.012, 8.987, -14.614], [2.973, 9.047, -14.387], [4.552, 4.19, -14.222], [1.529, 4.234, -14.149], [4.57, 10.242, -13.888], [2.986, 1.517, -13.834], [0.012, 1.52, -13.842], [1.455, 10.209, -13.817], [3.238, 5.668, -13.694], [5.836, 5.707, -13.678], [3.033, 3.229, -13.114], [0.009, 3.237, -13.109], [4.54, 6.978, -12.886], [3.156, 8.328, -12.706], [5.951, 8.497, -12.692], [6.004, 10.466, -12.556], [4.569, 1.61, -11.115], [1.514, 1.643, -11.107], [1.386, 10.153, -11.069], [4.653, 10.106, -11.038], [0.009, 2.974, -10.956], [3.037, 2.963, -10.952], [1.531, 4.246, -11.014], [4.557, 4.196, -10.996], [4.608, 7.156, -10.971], [2.911, 8.793, -10.882], [1.541, 7.428, -10.796], [6.05, 8.427, -10.692], [1.506, 0.131, -10.026], [4.554, 0.108, -10.021], [1.553, 5.773, -9.997], [4.576, 5.629, -9.873], [3.028, 0.03, -9.032], [6.071, 0.081, -8.997], [3.044, 2.873, -8.969], [0.004, 2.899, -8.969], [3.052, 8.773, -8.972], [0.041, 5.844, -8.946], [3.044, 5.827, -8.936], [6.042, 8.726, -8.862], [1.523, 2.92, -7.907], [4.564, 2.903, -7.904], [1.533, 8.724, -7.866], [4.52, 8.74, -7.82], [3.028, 11.568, -7.042], [6.074, 11.556, -7.041], [0.017, 5.716, -7.016], [3.041, 5.713, -7.007], [1.521, 10.342, -7.018], [4.569, 4.512, -7.015], [4.542, 10.358, -6.991], [1.528, 4.5, -6.973], [1.521, 1.34, -6.911], [4.553, 1.338, -6.905], [1.534, 7.149, -6.892], [4.546, 7.145, -6.885], [0.003, 5.96, -5.064], [0.002, 0.151, -5.069], [3.041, 5.959, -5.056], [3.033, 0.154, -5.063], [0.0, 8.578, -4.931], [0.0, 2.77, -4.931], [3.038, 8.578, -4.931], [3.038, 2.77, -4.931], [1.519, 7.369, -4.864], [1.519, 1.561, -4.864], [4.557, 7.369, -4.864], [4.557, 1.561, -4.864], [0.0, 4.38, -4.054], [0.0, 10.188, -4.054], [3.038, 4.38, -4.054], [3.038, 10.188, -4.054], [1.519, 4.423, -3.02], [1.519, 10.231, -3.02], [4.557, 4.423, -3.02], [4.557, 10.231, -3.02], [1.519, 7.234, -2.931], [1.519, 1.426, -2.931], [4.557, 7.234, -2.931], [4.557, 1.426, -2.931], [3.038, 7.276, -1.897], [3.038, 1.469, -1.897], [0.0, 7.276, -1.897], [0.0, 1.469, -1.897], [1.519, 4.288, -1.087], [1.519, 10.096, -1.087], [4.557, 4.288, -1.087], [4.557, 10.096, -1.087], [3.038, 3.079, -1.02], [3.038, 8.886, -1.02], [0.0, 3.079, -1.02], [0.0, 8.886, -1.02], [3.038, 5.69, -0.913], [3.038, 11.498, -0.913], [0.0, 5.69, -0.913], [0.0, 11.498, -0.913], [1.519, 4.504, 0.913], [1.519, 10.312, 0.913], [4.557, 4.504, 0.913], [4.557, 10.312, 0.913], [1.519, 7.116, 1.02], [1.519, 1.308, 1.02], [4.557, 7.116, 1.02], [4.557, 1.308, 1.02], [3.038, 5.907, 1.087], [3.038, 0.099, 1.087], [0.0, 5.907, 1.087], [0.0, 0.099, 1.087], [1.519, 2.918, 1.897], [1.519, 8.726, 1.897], [4.557, 2.918, 1.897], [4.557, 8.726, 1.897], [3.038, 2.961, 2.931], [3.038, 8.769, 2.931], [0.0, 2.961, 2.931], [0.0, 8.769, 2.931], [3.038, 5.772, 3.02], [3.038, 11.58, 3.02], [0.0, 5.772, 3.02], [0.0, 11.58, 3.02], [4.557, 5.814, 4.054], [4.557, 0.006, 4.054], [1.519, 5.814, 4.054], [1.519, 0.006, 4.054], [3.038, 2.826, 4.864], [3.038, 8.634, 4.864], [0.0, 2.826, 4.864], [0.0, 8.634, 4.864], [4.557, 1.616, 4.931], [4.557, 7.424, 4.931], [1.519, 1.616, 4.931], [1.519, 7.424, 4.931], [4.559, 4.235, 5.046], [4.558, 10.045, 5.079], [1.518, 4.235, 5.047], [1.519, 10.045, 5.079], [3.038, 3.05, 6.858], [6.077, 3.049, 6.864], [6.076, 8.844, 6.914], [3.039, 8.843, 6.915], [3.038, 5.685, 6.972], [6.076, 5.681, 6.991], [3.037, 11.44, 7.039], [6.076, 11.442, 7.042], [4.554, 4.476, 6.993], [1.52, 4.477, 6.993], [1.517, 10.23, 7.082], [4.556, 10.231, 7.082], [3.04, 1.469, 7.823], [6.078, 1.468, 7.83], [3.04, 7.267, 7.904], [0.002, 7.273, 7.906], [1.524, 1.53, 8.884], [4.555, 1.53, 8.885], [4.548, 4.33, 8.915], [1.529, 4.33, 8.915], [4.558, 7.279, 8.965], [1.521, 7.279, 8.965], [1.516, 10.086, 9.063], [4.557, 10.086, 9.063], [6.077, 4.437, 9.886], [3.039, 4.404, 9.928], [3.037, 10.051, 10.093], [6.075, 10.058, 10.1], [1.528, 1.292, 10.756], [4.548, 1.292, 10.756], [6.077, 0.14, 10.915], [3.038, 0.126, 10.918], [6.076, 5.91, 10.968], [3.038, 5.906, 10.98], [6.078, 2.88, 10.925], [4.557, 7.172, 10.928], [1.518, 7.172, 10.928], [3.04, 2.885, 11.007], [3.037, 8.511, 11.158], [6.075, 8.511, 11.154], [1.526, 1.802, 12.679], [4.555, 1.8, 12.678], [0.003, 3.065, 12.785], [1.516, 6.817, 13.052], [4.559, 6.816, 13.052], [3.043, 3.104, 13.012], [4.644, 4.333, 13.471], [1.439, 4.334, 13.472], [4.502, 8.488, 13.836], [1.578, 8.489, 13.836], [4.559, 10.851, 14.035], [1.512, 10.851, 14.036], [6.074, 5.851, 14.113], [3.034, 5.853, 14.112], [1.509, 1.049, 14.449], [4.574, 1.049, 14.45], [0.002, 2.381, 14.922], [3.041, 2.37, 14.924], [0.001, 10.25, 15.165], [3.04, 10.268, 15.177], [4.569, 3.707, 15.486], [1.509, 3.708, 15.488], [4.555, 5.896, 15.698], [1.521, 5.896, 15.698], [4.559, 7.914, 16.413], [1.521, 7.913, 16.413], [3.039, 1.382, 16.77], [0.002, 1.378, 16.786], [0.002, 9.24, 16.992], [3.04, 9.241, 16.993], [6.078, 5.492, 17.119], [3.04, 5.494, 17.121], [1.519, 10.561, 17.634], [4.56, 10.561, 17.633], [1.525, 1.049, 18.129], [4.556, 1.049, 18.128], [1.522, 3.208, 18.451], [4.561, 3.209, 18.449], [0.001, 8.267, 18.824], [3.04, 8.268, 18.825], [0.002, 4.53, 19.018], [3.041, 4.529, 19.018], [0.003, 0.698, 19.486], [3.041, 0.7, 19.485], [1.522, 5.835, 19.636], [4.558, 5.835, 19.637], [1.52, 7.909, 20.181], [4.56, 7.909, 20.182], [1.524, 9.987, 20.742], [4.561, 9.986, 20.743], [0.002, 3.539, 20.882], [3.042, 3.535, 20.887], [0.004, 11.298, 21.35], [3.042, 11.299, 21.351], [0.004, 7.531, 21.539], [3.041, 7.532, 21.535], [1.524, 1.009, 21.902], [4.56, 1.008, 21.902], [1.526, 3.176, 22.228], [4.557, 3.168, 22.228], [1.526, 5.273, 22.845], [4.56, 5.264, 22.848]]}, "structure_relaxed_in_r2scan": {"lattice_angstrom": [[6.077, 0.0, 0.0], [0.0, 11.616, 0.0], [-1.498, -5.653, 40.552]], "species": ["Ti", "Ti", "N", "N", "Ti", "Ti", "Ti", "Ti", "N", "N", "Ti", "Ti", "Ti", "Ti", "N", "N", "Ti", "Ti", "Ti", "Ti", "O", "Ga", "Ga", "O", "O", "O", "O", "O", "Ga", "O", "O", "Ti", "O", "O", "O", "O", "Ga", "Ga", "O", "O", "O", "Ga", "O", "Ga", "Ga", "Ga", "Ga", "Ga", "O", "O", "O", "O", "O", "O", "O", "O", "Ga", "Ga", "Ga", "Ga", "Ga", "Ga", "Ga", "Ga", "O", "O", "O", "O", "O", "O", "O", "O", "O", "O", "O", "O", "O", "O", "O", "O", "Ga", "Ga", "Ga", "Ga", "Ga", "Ga", "Ga", "Ga", "O", "O", "O", "O", "O", "O", "O", "O", "Ga", "Ga", "Ga", "Ga", "Ga", "Ga", "Ga", "Ga", "O", "O", "O", "O", "O", "O", "O", "O", "O", "O", "O", "O", "O", "O", "O", "O", "Ga", "Ga", "Ga", "Ga", "Ga", "Ga", "Ga", "Ga", "O", "O", "O", "O", "O", "O", "O", "O", "Ga", "Ga", "Ga", "Ga", "Ga", "Ga", "Ga", "Ga", "O", "O", "O", "O", "O", "O", "O", "O", "O", "O", "O", "O", "O", "O", "O", "O", "Ga", "Ga", "Ga", "Ga", "Ga", "Ga", "Ga", "Ga", "O", "O", "O", "O", "O", "O", "O", "O", "Ga", "Ga", "Ga", "Ga", "Ga", "Ga", "O", "O", "O", "O", "O", "Ga", "Ga", "O", "O", "O", "O", "O", "Ga", "O", "O", "Ti", "O", "O", "Ga", "Ga", "O", "O", "Ti", "Ti", "Ti", "Ti", "N", "N", "Ti", "Ti", "Ti", "Ti", "N", "N", "Ti", "Ti", "Ti", "Ti", "N", "N", "Ti", "Ti", "Ti", "Ti", "N", "N", "Ti", "Ti", "Ti", "Ti", "N", "N", "Ti", "Ti", "Ti", "Ti", "N", "N", "Ti", "Ti", "Ti", "Ti", "N", "N", "Ti", "Ti", "Ti", "Ti", "N", "N", "Ti", "Ti"], "cartesian_positions_angstrom": [[1.5, 4.683, -17.183], [4.542, 4.698, -17.184], [4.535, 0.833, -17.089], [1.502, 0.823, -17.079], [1.502, 8.527, -17.001], [4.531, 8.503, -16.975], [3.013, 2.198, -16.58], [6.064, 2.192, -16.545], [3.026, 4.133, -15.783], [-0.006, 4.154, -15.763], [0.006, 6.374, -15.494], [2.994, 6.4, -15.496], [4.556, -0.006, -15.192], [1.471, -0.024, -15.184], [1.512, 7.723, -15.114], [4.52, 7.714, -15.041], [-0.003, 8.974, -14.636], [2.966, 9.041, -14.413], [4.55, 4.188, -14.179], [1.553, 4.16, -14.231], [4.569, 10.222, -13.89], [2.978, 1.522, -13.797], [-0.003, 1.539, -13.808], [1.425, 10.188, -13.829], [3.24, 5.634, -13.677], [5.796, 5.693, -13.64], [3.049, 3.22, -13.06], [0.003, 3.238, -13.061], [4.538, 7.01, -12.896], [3.143, 8.311, -12.702], [5.942, 8.486, -12.681], [5.989, 10.495, -12.568], [4.574, 1.637, -11.051], [1.516, 1.664, -11.043], [1.374, 10.144, -11.045], [4.644, 10.116, -11.018], [0.014, 2.986, -10.946], [3.042, 2.973, -10.94], [1.536, 4.242, -10.934], [4.561, 4.202, -10.938], [4.601, 7.177, -10.946], [2.917, 8.781, -10.905], [1.541, 7.432, -10.746], [6.056, 8.453, -10.724], [1.504, 0.126, -10.02], [4.551, 0.111, -10.01], [1.551, 5.781, -9.963], [4.574, 5.661, -9.868], [3.025, 0.036, -9.007], [6.069, 0.075, -8.976], [3.048, 2.883, -8.925], [0.005, 2.904, -8.925], [3.051, 8.774, -8.961], [0.034, 5.842, -8.911], [3.049, 5.838, -8.902], [6.041, 8.721, -8.863], [1.526, 2.926, -7.894], [4.566, 2.915, -7.886], [1.53, 8.724, -7.883], [4.522, 8.739, -7.832], [3.028, 11.561, -7.043], [6.074, 11.552, -7.042], [0.017, 5.715, -7.005], [3.042, 5.713, -6.996], [1.519, 10.334, -6.996], [4.569, 4.513, -6.957], [4.543, 10.35, -6.968], [1.529, 4.501, -6.931], [1.522, 1.336, -6.884], [4.553, 1.336, -6.879], [1.532, 7.155, -6.871], [4.546, 7.149, -6.862], [0.003, 5.969, -5.036], [0.002, 0.156, -5.046], [3.04, 5.968, -5.029], [3.033, 0.159, -5.04], [0.0, 8.578, -4.931], [0.0, 2.77, -4.931], [3.038, 8.578, -4.931], [3.038, 2.77, -4.931], [1.519, 7.369, -4.864], [1.519, 1.561, -4.864], [4.557, 7.369, -4.864], [4.557, 1.561, -4.864], [0.0, 4.38, -4.054], [0.0, 10.188, -4.054], [3.038, 4.38, -4.054], [3.038, 10.188, -4.054], [1.519, 4.423, -3.02], [1.519, 10.231, -3.02], [4.557, 4.423, -3.02], [4.557, 10.231, -3.02], [1.519, 7.234, -2.931], [1.519, 1.426, -2.931], [4.557, 7.234, -2.931], [4.557, 1.426, -2.931], [3.038, 7.276, -1.897], [3.038, 1.469, -1.897], [0.0, 7.276, -1.897], [0.0, 1.469, -1.897], [1.519, 4.288, -1.087], [1.519, 10.096, -1.087], [4.557, 4.288, -1.087], [4.557, 10.096, -1.087], [3.038, 3.079, -1.02], [3.038, 8.886, -1.02], [0.0, 3.079, -1.02], [0.0, 8.886, -1.02], [3.038, 5.69, -0.913], [3.038, 11.498, -0.913], [0.0, 5.69, -0.913], [0.0, 11.498, -0.913], [1.519, 4.504, 0.913], [1.519, 10.312, 0.913], [4.557, 4.504, 0.913], [4.557, 10.312, 0.913], [1.519, 7.116, 1.02], [1.519, 1.308, 1.02], [4.557, 7.116, 1.02], [4.557, 1.308, 1.02], [3.038, 5.907, 1.087], [3.038, 0.099, 1.087], [0.0, 5.907, 1.087], [0.0, 0.099, 1.087], [1.519, 2.918, 1.897], [1.519, 8.726, 1.897], [4.557, 2.918, 1.897], [4.557, 8.726, 1.897], [3.038, 2.961, 2.931], [3.038, 8.769, 2.931], [0.0, 2.961, 2.931], [0.0, 8.769, 2.931], [3.038, 5.772, 3.02], [3.038, 11.58, 3.02], [0.0, 5.772, 3.02], [0.0, 11.58, 3.02], [4.557, 5.814, 4.054], [4.557, 0.006, 4.054], [1.519, 5.814, 4.054], [1.519, 0.006, 4.054], [3.038, 2.826, 4.864], [3.038, 8.634, 4.864], [0.0, 2.826, 4.864], [0.0, 8.634, 4.864], [4.557, 1.616, 4.931], [4.557, 7.424, 4.931], [1.519, 1.616, 4.931], [1.519, 7.424, 4.931], [4.559, 4.227, 5.023], [4.558, 10.036, 5.048], [1.518, 4.227, 5.023], [1.519, 10.036, 5.048], [3.038, 3.047, 6.84], [6.077, 3.047, 6.844], [6.077, 8.844, 6.885], [3.038, 8.842, 6.889], [3.038, 5.682, 6.942], [6.077, 5.677, 6.952], [3.038, 11.446, 7.002], [6.077, 11.448, 7.002], [4.555, 4.474, 6.994], [1.522, 4.474, 6.994], [1.518, 10.232, 7.077], [4.558, 10.232, 7.077], [3.039, 1.463, 7.822], [6.077, 1.464, 7.829], [3.038, 7.26, 7.897], [-0.0, 7.265, 7.893], [1.522, 1.524, 8.866], [4.556, 1.524, 8.866], [4.552, 4.327, 8.901], [1.526, 4.327, 8.901], [4.559, 7.273, 8.93], [1.517, 7.273, 8.93], [1.514, 10.095, 9.028], [4.563, 10.095, 9.028], [6.077, 4.429, 9.892], [3.039, 4.388, 9.927], [3.038, 10.057, 10.068], [6.077, 10.07, 10.09], [1.538, 1.321, 10.761], [4.54, 1.32, 10.761], [6.077, 0.16, 10.865], [3.039, 0.13, 10.867], [6.077, 5.928, 10.919], [3.038, 5.919, 10.915], [6.078, 2.884, 10.935], [4.558, 7.177, 10.923], [1.518, 7.178, 10.924], [3.04, 2.859, 10.976], [3.038, 8.495, 11.069], [6.076, 8.514, 11.111], [1.534, 1.77, 12.673], [4.545, 1.77, 12.673], [0.001, 3.026, 12.822], [1.511, 6.817, 13.04], [4.564, 6.816, 13.038], [3.04, 3.082, 13.079], [4.676, 4.302, 13.463], [1.405, 4.303, 13.465], [4.343, 8.418, 13.905], [1.74, 8.418, 13.905], [4.603, 10.802, 13.94], [1.477, 10.802, 13.939], [6.076, 5.848, 14.13], [3.038, 5.862, 14.235], [1.505, 0.946, 14.428], [4.574, 0.946, 14.428], [0.001, 2.324, 14.901], [3.04, 2.315, 14.914], [0.002, 10.167, 15.144], [3.04, 10.204, 15.179], [4.572, 3.651, 15.473], [1.507, 3.651, 15.473], [4.56, 5.844, 15.694], [1.518, 5.842, 15.696], [4.563, 7.829, 16.503], [1.518, 7.829, 16.504], [3.039, 1.409, 16.79], [0.002, 1.391, 16.807], [0.002, 9.189, 16.993], [3.039, 9.197, 17.003], [6.078, 5.354, 17.1], [3.039, 5.354, 17.115], [1.513, 10.558, 17.555], [4.566, 10.557, 17.556], [1.523, 1.034, 18.136], [4.557, 1.034, 18.136], [1.516, 3.202, 18.555], [4.564, 3.202, 18.555], [0.002, 8.408, 18.905], [3.04, 8.418, 18.909], [0.002, 4.561, 19.043], [3.039, 4.563, 19.044], [0.001, 0.622, 19.466], [3.041, 0.62, 19.462], [1.516, 5.93, 19.55], [4.563, 5.928, 19.553], [1.521, 7.974, 20.241], [4.558, 7.974, 20.24], [1.524, 10.034, 20.903], [4.557, 10.038, 20.896], [-0.002, 3.749, 20.975], [3.042, 3.749, 20.98], [0.004, 11.395, 21.395], [3.038, 11.401, 21.395], [0.0, 7.522, 21.548], [3.04, 7.53, 21.55], [1.519, 1.151, 21.864], [4.562, 1.145, 21.866], [1.524, 3.326, 22.286], [4.552, 3.313, 22.287], [1.521, 5.397, 22.991], [4.558, 5.389, 22.996]]}}], "notes_on_the_results": {"notes": ["in cells 1, 2, 3 and 4 one or more of the contact's atoms have at least four O neighbours, as in their oxide, which the mixed layer's thickness can miss; the barrier is that of this reacted interface", "in cells 1, 2, 3 and 4 the two interfaces together hold much more O than the semiconductor's formula gives, as the search could add and remove atoms; a real contact with less O to draw on could have another barrier", "at electron barriers under 0.31 eV the Fermi level is inside r²SCAN's own conduction band, whose electrons may hold the barrier up", "in 1 of its 4 cells the two crystals have mixed, so the interface isn't abrupt: the barrier there is that of the mixed layer found, and not of the contact's own crystal and face, and the interface energy includes the heat of that reaction, as far as this thin cell and short search let it go", "the search could add or remove atoms at the chemical potentials given, as if from a reservoir, and the interface energy includes what that gained; had the two crystals been their only source, with pure elements left over, the same cells would give 0.29 J/m², or less if those elements reacted in turn", "the valence edge is the highest level on the k-mesh, without spin–orbit coupling, so the gap and the hole barrier may be a little over this method's converged values"]}, "run_times": ["structure search with the learned potential PET-MAD, 4 runs (238 to 258 atoms): 779 to 1,263 s each on 16 vCPUs (AMD EPYC, Intel Xeon).", "r²SCAN relaxation, 4 runs (238 to 258 atoms): 451 to 780 s each on 16 vCPUs (AMD EPYC, Intel Xeon).", "r²SCAN single point (258 atoms): 930 s on 16 vCPUs (AMD EPYC).", "r²SCAN single point, 3 runs (238 to 254 atoms): 170 to 340 s each on 16 vCPUs (AMD EPYC, Intel Xeon)."]}